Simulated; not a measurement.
{"material": "N in hcp Co at 700 K", "family": "solutes at the grain boundaries of liners, plugs and other chip metals", "design": {"metal": "hcp Co", "solute": "N", "kelvin": 700}, "subject": "A solute's segregation to high-angle grain boundaries of a metal", "method": "The DFT code: r²SCAN with PAW at 420 eV and Gaussian smearing of 0.2 eV, extrapolated to none, with spin where the host is Co, and a starting spin on solutes that may keep one. One solute lies in a crystal of 96 to 128 atoms, or at one of three high-angle boundaries in a periodic bicrystal of 80 to 112. The learned potential PET-OMat (or PET-MAD, for Ti, and for O and F in Co, Mo and W) picks up to four sites at each, and DFT relaxes them. The boundaries' widths, the harmonic vibrations and the thermal expansion come from such a potential. White and Coghlan's isotherm combines the sites. Each energy is corrected, from DFT's stress, for the strain that the cell would release if the grain could swell or the boundary widen. The boundary's stiffness is the potential's.", "check_against_measurements": {"summary": "No usable free energy of one solute was found measured in any of these metals, so the checks are on others. On fourteen pairs in Cu, Ni, Al, Pt and Nb, the change between two solutes was 0.28 eV off, against 0.46 for predicting no change, and on ten in Fe it was 0.55 against 0.35, mostly since P and S were 1.1 and 0.7 eV too strong, with nearly every large change in the right direction. The measured values were about 0.6 of ours, so the error grows with the strength. Four pairs in hcp metals were checked, which is too few for a verdict. Ca and Y in Mg (−0.37 and −0.25 eV) were near the −0.32 and −0.27 that we derived from single boundaries' profiles (Mouhib 2024, whose own value from the peak is about −0.16, and Robson 2016). Co and Cr in Zr were too strong by 1.2 and 0.5 eV, against tracer diffusion's −0.07 and 0 (Corvalán Moya 2007), and the cause is unchecked. In an as-grown Ru film, which needn't be at equilibrium, one impurity that segregates in our calculation wasn't enriched at the boundaries (Wang and co-workers). Nothing checks the deepest site or the added volume, and the clean boundaries' energies, which the reports print, failed a check against hot metals, by threefold in W and Mo.", "properties": {"free energy of segregation to the boundaries": {"bar": "unchecked", "least_change_taken_as_resolved": "0.7 eV"}}, "failed": {"a clean boundary's energy": "an error in a change of 0.60 in the logarithm, against a bar of 0.30 and 0.50 for predicting no change"}}, "limits": "Three ordered boundaries stand for a polycrystal's. The sites fill independently, so solutes neither attract nor repel one another, beyond their own images 5 to 10 Å away. Whether the solute would dissolve or precipitate isn't tested. A site is set aside if the boundary rebuilds around it and stays so without the solute. In the small cell one grain can slide about 1 Å towards a solute. Such sites are kept, and their number is rough. A solute with no preference comes out near −0.05 eV, since the sites that are counted can make several monolayers. The boundaries in Ti, hcp Co and Au include twins or other boundaries of low energy, since some that are more general rebuild in the potential. r²SCAN in the DFT code gives hcp Co a fault of −75 mJ/m², against a measured 27 (Korner 1983), and magnetises Pd, which is held nonmagnetic here. The causes are unchecked. A solute with spin starts from one state in each cell, and no lower one is sought. In test cells of non-magnetic metals, of which only Cu's had a grain boundary, other starts lowered none by more than 0.13 eV, except Co in Au (0.7 eV). At the twist boundaries of Ti and hcp Co, the k-mesh lacks some of the cell's symmetry along its long axis, which the DFT code may warn of. The effect wasn't measured.", "values": [{"property": "volume that one dissolved atom adds", "value": 7.568, "unit": "Å³"}, {"property": "free energy of segregation to the boundaries", "value": -0.289, "unit": "eV"}, {"property": "segregation energy at the deepest site that was calculated", "value": -0.461, "unit": "eV"}], "free_energy_of_segregation_eV_by_kelvin": {"400": -0.342, "500": -0.323, "600": -0.305, "700": -0.289, "800": -0.275, "900": -0.264}, "report": "Co is hcp here, with a = 2.471 Å, c = 4.017 Å and a bulk modulus of 233 GPa, and is ferromagnetic, with 1.88 µB an atom.\nIn the grain, N (interstitial, 6 neighbours at 1.85 Å and the next at 3.07) changes the volume by +7.57 Å³, or +71% of one Co atom's. The learned potential PET-OMat relaxed that cell, and r²SCAN relaxed it further.\nThe energy to move one N from the grain to each site, without vibrations, so that a negative one attracts it. The learned potential PET-OMat picked and first relaxed these sites, and r²SCAN in the DFT code relaxed them further wherever its forces asked for that. A site's number names a place in that clean boundary, and is the same for every solute in this metal. Its count can take in other sites that are nearly alike.\n  (11-22) twin, clean 0.46 J/m² at 0 K:\n    -0.46 eV, counted as 9.9 sites/nm² (interstitial, 6 neighbours at 1.93–1.96 Å and the next at 2.41)\n    -0.40 eV, counted as 9.9 sites/nm² (interstitial, with the grains slid, 6 neighbours at 1.93–1.96 Å and the next at 2.46)\n    -0.13 eV, counted as 19.8 sites/nm² (interstitial, 6 neighbours at 1.85–1.88 Å and the next at 3.05)\n  (10-13) twin, clean 0.31 J/m² at 0 K:\n    -0.36 eV, counted as 5.3 sites/nm² (interstitial, with like sites only 2.47 Å apart, 6 neighbours at 1.94–1.95 Å and the next at 2.40)\n    -0.05 eV, counted as 10.7 sites/nm² (interstitial, with like sites only 2.47 Å apart, 6 neighbours at 1.84–1.90 Å and the next at 3.02)\n    +0.02 eV, counted as 5.3 sites/nm² (interstitial, with like sites only 2.47 Å apart, 6 neighbours at 1.85–1.91 Å and the next at 3.09)\n  Σ7(0001) twist, clean 0.39 J/m² at 0 K:\n    -0.08 eV, counted as 2.7 sites/nm² (interstitial, with the grains slid, 6 neighbours at 1.89 Å and the next at 3.06)\n    +0.15 eV, counted as 16.2 sites/nm² (interstitial, with like sites only 2.49 Å apart, 6 neighbours at 1.84–1.88 Å and the next at 3.01)\n    +0.16 eV, counted as 8.1 sites/nm² (interstitial, with like sites only 2.39 Å apart, 6 neighbours at 1.87–1.91 Å and the next at 3.03)\nTo the three boundaries together, at 700 K and a quarter of a monolayer, the free energy of segregation is -0.29 eV. It would be -0.34 without the vibrations and thermal expansion, which are the learned potential's, on the structures that it relaxed.", "cells": [{"cell": "clean grain", "dft_version": "0.2.0", "k_mesh": [7, 7, 5], "energy_eV": -492626.2541884353, "stress_GPa": [[-0.0817, 0.0, -0.0], [0.0, -0.0817, -0.0], [-0.0, -0.0, -0.3744]], "total_site_moment_bohr_magnetons": 180.86, "start_made_by": "the ideal lattice", "start_angstrom": {"symbols": ["Co", "Co", "Co", "Co", "Co", "Co", "Co", "Co", "Co", "Co", "Co", "Co", "Co", "Co", "Co", "Co", "Co", "Co", "Co", "Co", "Co", "Co", "Co", "Co", "Co", "Co", "Co", "Co", "Co", "Co", "Co", "Co", "Co", "Co", "Co", "Co", "Co", "Co", "Co", "Co", "Co", "Co", "Co", "Co", "Co", "Co", "Co", "Co", "Co", "Co", "Co", "Co", "Co", "Co", "Co", "Co", "Co", "Co", "Co", "Co", "Co", "Co", "Co", "Co", "Co", "Co", "Co", "Co", "Co", "Co", "Co", "Co", "Co", "Co", "Co", "Co", "Co", "Co", "Co", "Co", "Co", "Co", "Co", "Co", "Co", "Co", "Co", "Co", "Co", "Co", "Co", "Co", "Co", "Co", "Co", "Co"], "cell": [[9.8848, 0.0, 0.0], [-4.9424, 8.560488, 0.0], [0.0, 0.0, 12.0507]], "positions": [[0.0, 0.0, 0.0], [0.0, 1.426748, 2.00845], [0.0, 0.0, 4.0169], [0.0, 1.426748, 6.02535], [0.0, 0.0, 8.0338], [0.0, 1.426748, 10.04225], [-1.2356, 2.140122, 0.0], [-1.2356, 3.56687, 2.00845], [-1.2356, 2.140122, 4.0169], [-1.2356, 3.56687, 6.02535], [-1.2356, 2.140122, 8.0338], [-1.2356, 3.56687, 10.04225], [-2.4712, 4.280244, 0.0], [-2.4712, 5.706992, 2.00845], [-2.4712, 4.280244, 4.0169], [-2.4712, 5.706992, 6.02535], [-2.4712, 4.280244, 8.0338], [-2.4712, 5.706992, 10.04225], [-3.7068, 6.420366, 0.0], [-3.7068, 7.847114, 2.00845], [-3.7068, 6.420366, 4.0169], [-3.7068, 7.847114, 6.02535], [-3.7068, 6.420366, 8.0338], [-3.7068, 7.847114, 10.04225], [2.4712, 0.0, 0.0], [2.4712, 1.426748, 2.00845], [2.4712, 0.0, 4.0169], [2.4712, 1.426748, 6.02535], [2.4712, 0.0, 8.0338], [2.4712, 1.426748, 10.04225], [1.2356, 2.140122, 0.0], [1.2356, 3.56687, 2.00845], [1.2356, 2.140122, 4.0169], [1.2356, 3.56687, 6.02535], [1.2356, 2.140122, 8.0338], [1.2356, 3.56687, 10.04225], [0.0, 4.280244, 0.0], [0.0, 5.706992, 2.00845], [0.0, 4.280244, 4.0169], [0.0, 5.706992, 6.02535], [0.0, 4.280244, 8.0338], [0.0, 5.706992, 10.04225], [-1.2356, 6.420366, 0.0], [-1.2356, 7.847114, 2.00845], [-1.2356, 6.420366, 4.0169], [-1.2356, 7.847114, 6.02535], [-1.2356, 6.420366, 8.0338], [-1.2356, 7.847114, 10.04225], [4.9424, 0.0, 0.0], [4.9424, 1.426748, 2.00845], [4.9424, 0.0, 4.0169], [4.9424, 1.426748, 6.02535], [4.9424, 0.0, 8.0338], [4.9424, 1.426748, 10.04225], [3.7068, 2.140122, 0.0], [3.7068, 3.56687, 2.00845], [3.7068, 2.140122, 4.0169], [3.7068, 3.56687, 6.02535], [3.7068, 2.140122, 8.0338], [3.7068, 3.56687, 10.04225], [2.4712, 4.280244, 0.0], [2.4712, 5.706992, 2.00845], [2.4712, 4.280244, 4.0169], [2.4712, 5.706992, 6.02535], [2.4712, 4.280244, 8.0338], [2.4712, 5.706992, 10.04225], [1.2356, 6.420366, 0.0], [1.2356, 7.847114, 2.00845], [1.2356, 6.420366, 4.0169], [1.2356, 7.847114, 6.02535], [1.2356, 6.420366, 8.0338], [1.2356, 7.847114, 10.04225], [7.4136, 0.0, 0.0], [7.4136, 1.426748, 2.00845], [7.4136, 0.0, 4.0169], [7.4136, 1.426748, 6.02535], [7.4136, 0.0, 8.0338], [7.4136, 1.426748, 10.04225], [6.178, 2.140122, 0.0], [6.178, 3.56687, 2.00845], [6.178, 2.140122, 4.0169], [6.178, 3.56687, 6.02535], [6.178, 2.140122, 8.0338], [6.178, 3.56687, 10.04225], [4.9424, 4.280244, 0.0], [4.9424, 5.706992, 2.00845], [4.9424, 4.280244, 4.0169], [4.9424, 5.706992, 6.02535], [4.9424, 4.280244, 8.0338], [4.9424, 5.706992, 10.04225], [3.7068, 6.420366, 0.0], [3.7068, 7.847114, 2.00845], [3.7068, 6.420366, 4.0169], [3.7068, 7.847114, 6.02535], [3.7068, 6.420366, 8.0338], [3.7068, 7.847114, 10.04225]]}, "relaxed_by_dft_angstrom": {"symbols": ["Co", "Co", "Co", "Co", "Co", "Co", "Co", "Co", "Co", "Co", "Co", "Co", "Co", "Co", "Co", "Co", "Co", "Co", "Co", "Co", "Co", "Co", "Co", "Co", "Co", "Co", "Co", "Co", "Co", "Co", "Co", "Co", "Co", "Co", "Co", "Co", "Co", "Co", "Co", "Co", "Co", "Co", "Co", "Co", "Co", "Co", "Co", "Co", "Co", "Co", "Co", "Co", "Co", "Co", "Co", "Co", "Co", "Co", "Co", "Co", "Co", "Co", "Co", "Co", "Co", "Co", "Co", "Co", "Co", "Co", "Co", "Co", "Co", "Co", "Co", "Co", "Co", "Co", "Co", "Co", "Co", "Co", "Co", "Co", "Co", "Co", "Co", "Co", "Co", "Co", "Co", "Co", "Co", "Co", "Co", "Co"], "cell": [[9.8848, 0.0, 0.0], [-4.9424, 8.560488, 0.0], [0.0, 0.0, 12.0507]], "positions": [[-0.0, 0.0, -0.0], [-0.0, 1.426748, 2.00845], [-0.0, 0.0, 4.0169], [-0.0, 1.426748, 6.02535], [-0.0, 0.0, 8.0338], [-0.0, 1.426748, 10.04225], [-1.2356, 2.140122, -0.0], [-1.2356, 3.56687, 2.00845], [-1.2356, 2.140122, 4.0169], [-1.2356, 3.56687, 6.02535], [-1.2356, 2.140122, 8.0338], [-1.2356, 3.56687, 10.04225], [-2.4712, 4.280244, -0.0], [-2.4712, 5.706992, 2.00845], [-2.4712, 4.280244, 4.0169], [-2.4712, 5.706992, 6.02535], [-2.4712, 4.280244, 8.0338], [-2.4712, 5.706992, 10.04225], [-3.7068, 6.420366, -0.0], [-3.7068, 7.847114, 2.00845], [-3.7068, 6.420366, 4.0169], [-3.7068, 7.847114, 6.02535], [-3.7068, 6.420366, 8.0338], [-3.7068, 7.847114, 10.04225], [2.4712, 0.0, -0.0], [2.4712, 1.426748, 2.00845], [2.4712, 0.0, 4.0169], [2.4712, 1.426748, 6.02535], [2.4712, 0.0, 8.0338], [2.4712, 1.426748, 10.04225], [1.2356, 2.140122, -0.0], [1.2356, 3.56687, 2.00845], [1.2356, 2.140122, 4.0169], [1.2356, 3.56687, 6.02535], [1.2356, 2.140122, 8.0338], [1.2356, 3.56687, 10.04225], [-0.0, 4.280244, -0.0], [-0.0, 5.706992, 2.00845], [-0.0, 4.280244, 4.0169], [-0.0, 5.706992, 6.02535], [-0.0, 4.280244, 8.0338], [-0.0, 5.706992, 10.04225], [-1.2356, 6.420366, -0.0], [-1.2356, 7.847114, 2.00845], [-1.2356, 6.420366, 4.0169], [-1.2356, 7.847114, 6.02535], [-1.2356, 6.420366, 8.0338], [-1.2356, 7.847114, 10.04225], [4.9424, 0.0, -0.0], [4.9424, 1.426748, 2.00845], [4.9424, 0.0, 4.0169], [4.9424, 1.426748, 6.02535], [4.9424, 0.0, 8.0338], [4.9424, 1.426748, 10.04225], [3.7068, 2.140122, -0.0], [3.7068, 3.56687, 2.00845], [3.7068, 2.140122, 4.0169], [3.7068, 3.56687, 6.02535], [3.7068, 2.140122, 8.0338], [3.7068, 3.56687, 10.04225], [2.4712, 4.280244, -0.0], [2.4712, 5.706992, 2.00845], [2.4712, 4.280244, 4.0169], [2.4712, 5.706992, 6.02535], [2.4712, 4.280244, 8.0338], [2.4712, 5.706992, 10.04225], [1.2356, 6.420366, -0.0], [1.2356, 7.847114, 2.00845], [1.2356, 6.420366, 4.0169], [1.2356, 7.847114, 6.02535], [1.2356, 6.420366, 8.0338], [1.2356, 7.847114, 10.04225], [7.4136, 0.0, -0.0], [7.4136, 1.426748, 2.00845], [7.4136, 0.0, 4.0169], [7.4136, 1.426748, 6.02535], [7.4136, 0.0, 8.0338], [7.4136, 1.426748, 10.04225], [6.178, 2.140122, -0.0], [6.178, 3.56687, 2.00845], [6.178, 2.140122, 4.0169], [6.178, 3.56687, 6.02535], [6.178, 2.140122, 8.0338], [6.178, 3.56687, 10.04225], [4.9424, 4.280244, -0.0], [4.9424, 5.706992, 2.00845], [4.9424, 4.280244, 4.0169], [4.9424, 5.706992, 6.02535], [4.9424, 4.280244, 8.0338], [4.9424, 5.706992, 10.04225], [3.7068, 6.420366, -0.0], [3.7068, 7.847114, 2.00845], [3.7068, 6.420366, 4.0169], [3.7068, 7.847114, 6.02535], [3.7068, 6.420366, 8.0338], [3.7068, 7.847114, 10.04225]]}}, {"cell": "grain with one N", "site": "interstitial, 6 neighbours at 1.85 Å and the next at 3.07", "energy_from_the_grain_eV": 0.0, "dft_version": "0.2.0", "k_mesh": [7, 7, 5], "energy_eV": -493010.3497364161, "stress_GPa": [[-2.01, -0.0, -0.0], [-0.0, -2.01, -0.0], [-0.0, -0.0, -1.6968]], "total_site_moment_bohr_magnetons": 179.63, "start_made_by": "relaxation in the learned potential PET-OMat", "start_angstrom": {"symbols": ["Co", "Co", "Co", "Co", "Co", "Co", "Co", "Co", "Co", "Co", "Co", "Co", "Co", "Co", "Co", "Co", "Co", "Co", "Co", "Co", "Co", "Co", "Co", "Co", "Co", "Co", "Co", "Co", "Co", "Co", "Co", "Co", "Co", "Co", "Co", "Co", "Co", "Co", "Co", "Co", "Co", "Co", "Co", "Co", "Co", "Co", "Co", "Co", "Co", "Co", "Co", "Co", "Co", "Co", "Co", "Co", "Co", "Co", "Co", "Co", "Co", "Co", "Co", "Co", "Co", "Co", "Co", "Co", "Co", "Co", "Co", "Co", "Co", "Co", "Co", "Co", "Co", "Co", "Co", "Co", "Co", "Co", "Co", "Co", "Co", "Co", "Co", "Co", "Co", "Co", "Co", "Co", "Co", "Co", "Co", "Co", "N"], "cell": [[9.8848, 0.0, 0.0], [-4.9424, 8.560488, 0.0], [0.0, 0.0, 12.0507]], "positions": [[-0.067025, -0.035081, -0.050603], [-0.067025, 1.469608, 2.068565], [-0.007759, -0.000864, 4.050542], [-0.002789, 1.432521, 6.037583], [-0.002789, 0.002006, 8.031078], [-0.007759, 1.435391, 10.018119], [-1.262899, 2.160046, -0.010697], [-1.239668, 3.575169, 2.015264], [-1.247974, 2.151429, 4.04296], [-1.235975, 3.573575, 6.03518], [-1.238901, 2.146191, 8.037819], [-1.23391, 3.573618, 10.04284], [-2.470488, 4.284271, 0.003468], [-2.469179, 5.704744, 2.015264], [-2.471239, 4.283837, 4.025857], [-2.468712, 5.708738, 6.03518], [-2.472212, 4.283276, 8.040019], [-2.467642, 5.710506, 10.04284], [-3.706326, 6.392187, -0.010697], [-3.706326, 7.773062, 2.068565], [-3.706326, 6.40942, 4.04296], [-3.706326, 7.847236, 6.037583], [-3.706326, 6.419896, 8.037819], [-3.706326, 7.841497, 10.018119], [2.539173, -0.035081, -0.050603], [2.539173, 1.469608, 2.068565], [2.479907, -0.000864, 4.050542], [2.474937, 1.432521, 6.037583], [2.474937, 0.002006, 8.031078], [2.479907, 1.435391, 10.018119], [1.236074, 2.221953, -0.050603], [1.236074, 3.602829, 2.028658], [1.236074, 2.153518, 4.050542], [1.236074, 3.575119, 6.030843], [1.236074, 2.147779, 8.031078], [1.236074, 3.585595, 10.025701], [-0.001073, 4.290272, 0.002697], [0.000236, 5.710744, 2.014494], [-0.00261, 4.28451, 4.025821], [0.00196, 5.711739, 6.028642], [-0.00154, 4.286277, 8.033481], [0.000987, 5.711178, 10.042804], [-1.230584, 6.419846, 0.002697], [-1.207353, 7.834969, 2.028658], [-1.236342, 6.421397, 4.025821], [-1.231351, 7.848824, 6.030843], [-1.234277, 6.42144, 8.033481], [-1.222278, 7.843586, 10.025701], [4.948963, 0.002161, 0.002697], [4.948963, 1.432367, 2.015264], [4.944742, 0.006372, 4.025821], [4.945737, 1.429965, 6.03518], [4.945737, 0.004562, 8.033481], [4.944742, 1.428155, 10.04284], [3.735047, 2.160046, -0.010697], [3.711816, 3.575169, 2.015264], [3.720122, 2.151429, 4.04296], [3.708123, 3.573575, 6.03518], [3.711049, 2.146191, 8.037819], [3.706058, 3.573618, 10.04284], [2.473221, 4.290272, 0.002697], [2.471912, 5.710744, 2.014494], [2.474758, 4.28451, 4.025821], [2.470188, 5.711739, 6.028642], [2.473688, 4.286277, 8.033481], [2.471161, 5.711178, 10.042804], [1.236074, 6.424256, 0.003147], [1.236074, 7.851278, 2.014494], [1.236074, 6.424256, 4.021972], [1.236074, 7.849288, 6.028642], [1.236074, 6.424256, 8.036387], [1.236074, 7.850411, 10.042804], [7.407985, 0.002161, 0.002697], [7.407985, 1.432367, 2.015264], [7.412206, 0.006372, 4.025821], [7.411211, 1.429965, 6.03518], [7.411211, 0.004562, 8.033481], [7.412206, 1.428155, 10.04284], [6.178474, 2.143737, 0.003468], [6.178474, 3.57076, 2.014815], [6.178474, 2.144604, 4.025857], [6.178474, 3.57076, 6.032275], [6.178474, 2.145727, 8.040019], [6.178474, 3.57076, 10.046689], [4.942636, 4.284271, 0.003468], [4.941327, 5.704744, 2.015264], [4.943387, 4.283837, 4.025857], [4.94086, 5.708738, 6.03518], [4.94436, 4.283276, 8.040019], [4.93979, 5.710506, 10.04284], [3.702732, 6.419846, 0.002697], [3.679501, 7.834969, 2.028658], [3.70849, 6.421397, 4.025821], [3.703499, 7.848824, 6.030843], [3.706425, 6.42144, 8.033481], [3.694426, 7.843586, 10.025701], [1.236074, 0.717264, 1.008981]]}, "relaxed_by_dft_angstrom": {"symbols": ["Co", "Co", "Co", "Co", "Co", "Co", "Co", "Co", "Co", "Co", "Co", "Co", "Co", "Co", "Co", "Co", "Co", "Co", "Co", "Co", "Co", "Co", "Co", "Co", "Co", "Co", "Co", "Co", "Co", "Co", "Co", "Co", "Co", "Co", "Co", "Co", "Co", "Co", "Co", "Co", "Co", "Co", "Co", "Co", "Co", "Co", "Co", "Co", "Co", "Co", "Co", "Co", "Co", "Co", "Co", "Co", "Co", "Co", "Co", "Co", "Co", "Co", "Co", "Co", "Co", "Co", "Co", "Co", "Co", "Co", "Co", "Co", "Co", "Co", "Co", "Co", "Co", "Co", "Co", "Co", "Co", "Co", "Co", "Co", "Co", "Co", "Co", "Co", "Co", "Co", "Co", "Co", "Co", "Co", "Co", "Co", "N"], "cell": [[9.8848, 0.0, 0.0], [-4.9424, 8.560488, 0.0], [0.0, 0.0, 12.0507]], "positions": [[-0.072194, -0.038065, -0.050256], [-0.072194, 1.472593, 2.068217], [-0.010765, -0.002599, 4.039831], [-0.001553, 1.431808, 6.039595], [-0.001553, 0.002719, 8.029067], [-0.010765, 1.437126, 10.02883], [-1.270106, 2.164207, -0.009017], [-1.244852, 3.580017, 2.018066], [-1.249818, 2.152494, 4.033626], [-1.234835, 3.573986, 6.034941], [-1.238285, 2.145835, 8.039605], [-1.235267, 3.574714, 10.043327], [-2.471567, 4.283648, 0.002415], [-2.467572, 5.69783, 2.018066], [-2.471944, 4.28343, 4.027195], [-2.467787, 5.70952, 6.034941], [-2.472658, 4.283018, 8.040748], [-2.467372, 5.708783, 10.043327], [-3.706326, 6.383864, -0.009017], [-3.706326, 7.767094, 2.068217], [-3.706326, 6.407291, 4.033626], [-3.706326, 7.848663, 6.039595], [-3.706326, 6.420608, 8.039605], [-3.706326, 7.838027, 10.02883], [2.544342, -0.038065, -0.050256], [2.544342, 1.472593, 2.068217], [2.482913, -0.002599, 4.039831], [2.473701, 1.431808, 6.039595], [2.473701, 0.002719, 8.029067], [2.482913, 1.437126, 10.02883], [1.236074, 2.227922, -0.050256], [1.236074, 3.611151, 2.026979], [1.236074, 2.156989, 4.039831], [1.236074, 3.574407, 6.029057], [1.236074, 2.146352, 8.029067], [1.236074, 3.587724, 10.035035], [-0.00268, 4.297185, -0.000105], [0.001315, 5.711367, 2.015547], [-0.00288, 4.286232, 4.025334], [0.002406, 5.711997, 6.027913], [-0.002465, 4.285495, 8.03372], [0.001692, 5.711585, 10.041466], [-1.2254, 6.414998, -0.000105], [-1.200146, 7.830808, 2.026979], [-1.234985, 6.420302, 4.025334], [-1.231967, 7.84918, 6.029057], [-1.235417, 6.421029, 8.03372], [-1.220434, 7.842521, 10.035035], [4.955754, 9.5e-05, -0.000105], [4.955754, 1.434432, 2.018066], [4.946369, 0.005745, 4.025334], [4.945523, 1.428773, 6.034941], [4.945523, 0.005755, 8.03372], [4.946369, 1.428782, 10.043327], [3.742254, 2.164207, -0.009017], [3.717, 3.580017, 2.018066], [3.721966, 2.152494, 4.033626], [3.706983, 3.573986, 6.034941], [3.710433, 2.145835, 8.039605], [3.707415, 3.574714, 10.043327], [2.474828, 4.297185, -0.000105], [2.470833, 5.711367, 2.015547], [2.475028, 4.286232, 4.025334], [2.469742, 5.711997, 6.027913], [2.474613, 4.285495, 8.03372], [2.470456, 5.711585, 10.041466], [1.236074, 6.424256, 0.003321], [1.236074, 7.850033, 2.015547], [1.236074, 6.424256, 4.022534], [1.236074, 7.848773, 6.027913], [1.236074, 6.424256, 8.033756], [1.236074, 7.849597, 10.041466], [7.401194, 9.5e-05, -0.000105], [7.401194, 1.434432, 2.018066], [7.410579, 0.005745, 4.025334], [7.411425, 1.428773, 6.034941], [7.411425, 0.005755, 8.03372], [7.410579, 1.428782, 10.043327], [6.178474, 2.144982, 0.002415], [6.178474, 3.57076, 2.01464], [6.178474, 2.145418, 4.027195], [6.178474, 3.57076, 6.034905], [6.178474, 2.146243, 8.040748], [6.178474, 3.57076, 10.046127], [4.943715, 4.283648, 0.002415], [4.93972, 5.69783, 2.018066], [4.944092, 4.28343, 4.027195], [4.939935, 5.70952, 6.034941], [4.944806, 4.283018, 8.040748], [4.93952, 5.708783, 10.043327], [3.697548, 6.414998, -0.000105], [3.672294, 7.830808, 2.026979], [3.707133, 6.420302, 4.025334], [3.704115, 7.84918, 6.029057], [3.707565, 6.421029, 8.03372], [3.692582, 7.842521, 10.035035], [1.236074, 0.717264, 1.008981]]}}, {"cell": "clean (11-22) twin boundary", "dft_version": "0.2.0", "k_mesh": [5, 5, 2], "energy_eV": -410519.5424346271, "stress_GPa": [[1.3604, -0.0, -0.0], [-0.0, 0.4799, -0.1752], [-0.0, -0.1752, 0.0908]], "total_site_moment_bohr_magnetons": 152.52, "start_made_by": "relaxation in the learned potential PET-OMat", "start_angstrom": {"symbols": ["Co", "Co", "Co", "Co", "Co", "Co", "Co", "Co", "Co", "Co", "Co", "Co", "Co", "Co", "Co", "Co", "Co", "Co", "Co", "Co", "Co", "Co", "Co", "Co", "Co", "Co", "Co", "Co", "Co", "Co", "Co", "Co", "Co", "Co", "Co", "Co", "Co", "Co", "Co", "Co", "Co", "Co", "Co", "Co", "Co", "Co", "Co", "Co", "Co", "Co", "Co", "Co", "Co", "Co", "Co", "Co", "Co", "Co", "Co", "Co", "Co", "Co", "Co", "Co", "Co", "Co", "Co", "Co", "Co", "Co", "Co", "Co", "Co", "Co", "Co", "Co", "Co", "Co", "Co", "Co"], "cell": [[4.280244, 4.716176, -0.0], [-4.280244, 4.716176, -0.0], [0.0, 0.786029, 21.322806]], "positions": [[0.723944, 2.575243, 16.57412], [1.429356, 4.933331, 16.57412], [-1.423323, 6.639956, 17.659697], [-0.703622, 8.998044, 17.659697], [-3.556902, 5.983425, 18.693677], [1.429957, 3.625337, 18.693677], [2.86173, 5.321001, 19.757704], [-0.70843, 7.679089, 19.757704], [0.722395, 4.665199, 20.803039], [-2.849339, 7.023287, 20.803039], [2.862517, 3.218918, 0.538792], [-0.709217, 5.577006, 0.538792], [0.721608, 2.563116, 1.584127], [-2.848552, 4.921204, 1.584127], [-1.41678, 6.616868, 2.648154], [3.570079, 4.25878, 2.648154], [0.716799, 1.244161, 3.682134], [1.4365, 3.602249, 3.682134], [-1.416178, 5.308874, 4.767712], [-0.710766, 7.666962, 4.767712], [3.580911, 5.60091, 15.579038], [-1.427612, 7.958998, 15.579038], [0.703545, 3.863299, 14.423604], [-2.830489, 6.221387, 14.423604], [-1.425213, 7.945922, 13.262714], [-0.701731, 5.587834, 13.262714], [0.724181, 2.568097, 12.275909], [1.429119, 4.926185, 12.275909], [-1.421159, 6.626844, 11.177672], [-0.705785, 8.984932, 11.177672], [0.718963, 1.257273, 10.164159], [1.434337, 3.615361, 10.164159], [-1.415941, 5.31602, 9.065922], [-0.711003, 7.674108, 9.065922], [0.714909, 4.65437, 8.079118], [1.438391, 2.296283, 8.079118], [2.843667, 4.020818, 6.918227], [-0.690367, 6.378906, 6.918227], [1.440789, 2.283207, 5.762793], [-3.567734, 4.641295, 5.762793], [0.723944, 7.291419, 16.57412], [-2.850888, 4.933331, 16.57412], [2.856921, 6.639956, 17.659697], [-0.703622, 4.281868, 17.659697], [0.723342, 5.983425, 18.693677], [1.429957, 8.341513, 18.693677], [-1.418514, 5.321001, 19.757704], [-0.70843, 2.962913, 19.757704], [0.722395, 9.381375, 20.803039], [1.430905, 7.023287, 20.803039], [-1.417727, 3.218918, 0.538792], [-0.709217, 0.86083, 0.538792], [0.721608, 7.279292, 1.584127], [1.431692, 4.921204, 1.584127], [-1.41678, 1.900692, 2.648154], [-0.710165, 4.25878, 2.648154], [0.716799, 5.960337, 3.682134], [-2.843743, 3.602249, 3.682134], [2.864065, 5.308874, 4.767712], [-0.710766, 2.950786, 4.767712], [-0.699333, 5.60091, 15.579038], [-1.427612, 3.242822, 15.579038], [0.703545, 8.579475, 14.423604], [1.449755, 6.221387, 14.423604], [-1.425213, 3.229747, 13.262714], [3.578513, 5.587834, 13.262714], [0.724181, 7.284273, 12.275909], [-2.851125, 4.926185, 12.275909], [2.859085, 6.626844, 11.177672], [-0.705785, 4.268756, 11.177672], [0.718963, 5.973449, 10.164159], [-2.845907, 3.615361, 10.164159], [2.864303, 5.31602, 9.065922], [-0.711003, 2.957932, 9.065922], [-3.565335, 4.65437, 8.079118], [1.438391, 7.012458, 8.079118], [-1.436577, 4.020818, 6.918227], [-0.690367, 1.66273, 6.918227], [1.440789, 6.999383, 5.762793], [0.71251, 4.641295, 5.762793]]}, "relaxed_by_dft_angstrom": {"symbols": ["Co", "Co", "Co", "Co", "Co", "Co", "Co", "Co", "Co", "Co", "Co", "Co", "Co", "Co", "Co", "Co", "Co", "Co", "Co", "Co", "Co", "Co", "Co", "Co", "Co", "Co", "Co", "Co", "Co", "Co", "Co", "Co", "Co", "Co", "Co", "Co", "Co", "Co", "Co", "Co", "Co", "Co", "Co", "Co", "Co", "Co", "Co", "Co", "Co", "Co", "Co", "Co", "Co", "Co", "Co", "Co", "Co", "Co", "Co", "Co", "Co", "Co", "Co", "Co", "Co", "Co", "Co", "Co", "Co", "Co", "Co", "Co", "Co", "Co", "Co", "Co", "Co", "Co", "Co", "Co"], "cell": [[4.280244, 4.716176, 0.0], [-4.280244, 4.716176, 0.0], [0.0, 0.786029, 21.322806]], "positions": [[0.732962, 2.529974, 16.562484], [1.420337, 4.888062, 16.562484], [-1.426936, 6.599823, 17.658093], [-0.700009, 8.957911, 17.658093], [-3.56011, 5.962594, 18.68955], [1.433165, 3.604506, 18.68955], [2.861705, 5.31477, 19.758347], [-0.708406, 7.672858, 19.758347], [0.724321, 4.660887, 20.80102], [-2.851266, 7.018975, 20.80102], [2.864443, 3.22323, 0.540811], [-0.711144, 5.581318, 0.540811], [0.721583, 2.569347, 1.583484], [-2.848528, 4.927435, 1.583484], [-1.419988, 6.637699, 2.652281], [3.573287, 4.279611, 2.652281], [0.713186, 1.284294, 3.683738], [1.440113, 3.642382, 3.683738], [-1.40716, 5.354143, 4.779347], [-0.719785, 7.712231, 4.779347], [3.563577, 5.572901, 15.574572], [-1.410278, 7.930989, 15.574572], [0.697778, 3.814383, 14.421093], [-2.824722, 6.172471, 14.421093], [-1.410593, 7.943969, 13.262418], [-0.716351, 5.585881, 13.262418], [0.733114, 2.537089, 12.284213], [1.420186, 4.895177, 12.284213], [-1.429402, 6.611504, 11.176826], [-0.697543, 8.969592, 11.176826], [0.71072, 1.272613, 10.165005], [1.442579, 3.630701, 10.165005], [-1.407008, 5.347028, 9.057618], [-0.719936, 7.705116, 9.057618], [0.729529, 4.656324, 8.079413], [1.423771, 2.298236, 8.079413], [2.8379, 4.069734, 6.920738], [-0.6846, 6.427822, 6.920738], [1.423455, 2.311216, 5.76726], [-3.5504, 4.669304, 5.76726], [0.732962, 7.24615, 16.562484], [-2.859907, 4.888062, 16.562484], [2.853308, 6.599823, 17.658093], [-0.700009, 4.241735, 17.658093], [0.720134, 5.962594, 18.68955], [1.433165, 8.320682, 18.68955], [-1.418539, 5.31477, 19.758347], [-0.708406, 2.956682, 19.758347], [0.724321, 9.377063, 20.80102], [1.428978, 7.018975, 20.80102], [-1.415801, 3.22323, 0.540811], [-0.711144, 0.865142, 0.540811], [0.721583, 7.285523, 1.583484], [1.431716, 4.927435, 1.583484], [-1.419988, 1.921523, 2.652281], [-0.706957, 4.279611, 2.652281], [0.713186, 6.00047, 3.683738], [-2.840131, 3.642382, 3.683738], [2.873084, 5.354143, 4.779347], [-0.719785, 2.996055, 4.779347], [-0.716667, 5.572901, 15.574572], [-1.410278, 3.214813, 15.574572], [0.697778, 8.530559, 14.421093], [1.455522, 6.172471, 14.421093], [-1.410593, 3.227793, 13.262418], [3.563893, 5.585881, 13.262418], [0.733114, 7.253265, 12.284213], [-2.860058, 4.895177, 12.284213], [2.850842, 6.611504, 11.176826], [-0.697543, 4.253416, 11.176826], [0.71072, 5.988789, 10.165005], [-2.837665, 3.630701, 10.165005], [2.873236, 5.347028, 9.057618], [-0.719936, 2.98894, 9.057618], [-3.550715, 4.656324, 8.079413], [1.423771, 7.014412, 8.079413], [-1.442344, 4.069734, 6.920738], [-0.6846, 1.711646, 6.920738], [1.423455, 7.027392, 5.76726], [0.729844, 4.669304, 5.76726]]}}, {"cell": "(11-22) twin boundary with one N", "site": "interstitial, 6 neighbours at 1.93–1.96 Å and the next at 2.41", "energy_from_the_grain_eV": -0.461, "dft_version": "0.2.0", "k_mesh": [5, 5, 2], "energy_eV": -410904.10510120157, "stress_GPa": [[-0.0979, -0.0298, -0.0494], [-0.0298, -0.9939, 0.8592], [-0.0494, 0.8592, -1.8496]], "total_site_moment_bohr_magnetons": 152.43, "start_made_by": "relaxation in the learned potential PET-OMat", "start_angstrom": {"symbols": ["Co", "Co", "Co", "Co", "Co", "Co", "Co", "Co", "Co", "Co", "Co", "Co", "Co", "Co", "Co", "Co", "Co", "Co", "Co", "Co", "Co", "Co", "Co", "Co", "Co", "Co", "Co", "Co", "Co", "Co", "Co", "Co", "Co", "Co", "Co", "Co", "Co", "Co", "Co", "Co", "Co", "Co", "Co", "Co", "Co", "Co", "Co", "Co", "Co", "Co", "Co", "Co", "Co", "Co", "Co", "Co", "Co", "Co", "Co", "Co", "Co", "Co", "Co", "Co", "Co", "Co", "Co", "Co", "Co", "Co", "Co", "Co", "Co", "Co", "Co", "Co", "Co", "Co", "Co", "Co", "N"], "cell": [[4.280244, 4.716176, 0.0], [-4.280244, 4.716176, 0.0], [0.0, 0.786029, 21.322806]], "positions": [[0.736305, 2.53306, 16.573273], [1.427254, 4.892065, 16.572793], [-1.423165, 6.602415, 17.664004], [-0.692557, 8.9616, 17.663362], [-3.556217, 5.965732, 18.689428], [1.440593, 3.607995, 18.688443], [2.865605, 5.317916, 19.753352], [-0.700742, 7.675995, 19.752338], [0.728344, 4.664889, 20.788409], [-2.843297, 7.022999, 20.788444], [2.869358, 3.225875, 0.523569], [-0.702748, 5.583881, 0.524704], [0.724447, 2.575626, 1.558184], [-2.841509, 4.93237, 1.558428], [-1.4175, 6.642586, 2.624122], [3.582365, 4.285433, 2.622543], [0.722942, 1.299875, 3.644289], [1.441928, 3.64548, 3.655836], [-1.396778, 5.360489, 4.747776], [-0.735715, 7.701105, 4.733174], [3.569503, 5.576002, 15.589883], [-1.407339, 7.933373, 15.593185], [0.70128, 3.816435, 14.44403], [-2.818101, 6.174052, 14.442955], [-1.404841, 7.943775, 13.290897], [-0.708775, 5.585821, 13.286316], [0.736256, 2.541955, 12.319141], [1.428572, 4.89457, 12.31734], [-1.42817, 6.613509, 11.214223], [-0.6892, 8.972037, 11.215985], [0.719561, 1.283976, 10.212429], [1.443854, 3.630743, 10.200509], [-1.396207, 5.35037, 9.098511], [-0.736815, 7.690881, 9.112215], [0.737839, 4.650064, 8.098668], [1.440219, 2.308184, 8.096983], [2.802484, 4.106252, 6.925329], [-0.69278, 6.401514, 6.924549], [1.439893, 2.326791, 5.757903], [-3.584625, 4.748133, 5.701739], [0.736611, 7.24947, 16.573431], [-2.853035, 4.891838, 16.572769], [2.857126, 6.602646, 17.663926], [-0.692904, 4.245162, 17.662655], [0.723796, 5.965659, 18.689216], [1.440567, 8.324158, 18.688817], [-1.414655, 5.317562, 19.753235], [-0.700664, 2.960224, 19.752561], [0.727679, 9.381041, 20.789206], [1.436326, 7.022962, 20.78889], [-1.412399, 3.225986, 0.524648], [-0.704186, 0.870251, 0.524424], [0.728007, 7.289017, 1.56093], [1.439561, 4.92977, 1.560252], [-1.416173, 1.924506, 2.630659], [-0.704967, 4.279463, 2.62633], [0.710599, 5.995319, 3.643675], [-2.837374, 3.647889, 3.645395], [2.877895, 5.334088, 4.736779], [-0.695724, 2.987303, 4.746759], [-0.710402, 5.576333, 15.589913], [-1.40727, 3.217141, 15.591148], [0.701146, 8.533331, 14.443059], [1.460434, 6.174402, 14.442711], [-1.407878, 3.22829, 13.287705], [3.569619, 5.590805, 13.287179], [0.738716, 7.254798, 12.316804], [-2.853995, 4.898131, 12.319173], [2.854128, 6.611679, 11.207121], [-0.696028, 4.249785, 11.21231], [0.707564, 5.980041, 10.216129], [-2.835524, 3.633162, 10.212379], [2.878476, 5.323649, 9.10898], [-0.695772, 2.977569, 9.098487], [-3.5852, 4.727044, 8.151903], [1.438047, 6.94493, 8.183379], [-1.396356, 4.07966, 6.924619], [-0.660755, 1.722964, 6.92451], [1.43696, 6.963391, 5.676601], [0.73967, 4.667028, 5.756231], [1.127811, 8.20072, 6.92462]]}, "relaxed_by_dft_angstrom": {"symbols": ["Co", "Co", "Co", "Co", "Co", "Co", "Co", "Co", "Co", "Co", "Co", "Co", "Co", "Co", "Co", "Co", "Co", "Co", "Co", "Co", "Co", "Co", "Co", "Co", "Co", "Co", "Co", "Co", "Co", "Co", "Co", "Co", "Co", "Co", "Co", "Co", "Co", "Co", "Co", "Co", "Co", "Co", "Co", "Co", "Co", "Co", "Co", "Co", "Co", "Co", "Co", "Co", "Co", "Co", "Co", "Co", "Co", "Co", "Co", "Co", "Co", "Co", "Co", "Co", "Co", "Co", "Co", "Co", "Co", "Co", "Co", "Co", "Co", "Co", "Co", "Co", "Co", "Co", "Co", "Co", "N"], "cell": [[4.280244, 4.716176, 0.0], [-4.280244, 4.716176, 0.0], [0.0, 0.786029, 21.322806]], "positions": [[0.74523, 2.446711, 16.582452], [1.430349, 4.795155, 16.570971], [-1.412704, 6.509107, 17.667252], [-0.688926, 8.854939, 17.661112], [-3.55194, 5.895555, 18.707467], [1.450406, 3.507205, 18.682651], [2.865349, 5.253618, 19.768005], [-0.691499, 7.580163, 19.744654], [0.727061, 4.614391, 20.802381], [-2.831531, 6.947283, 20.787881], [2.869245, 3.190788, 0.540281], [-0.691722, 5.520871, 0.521235], [0.72657, 2.555565, 1.577652], [-2.832017, 4.880355, 1.559023], [-1.411598, 6.633557, 2.643193], [3.588311, 4.249005, 2.616481], [0.734248, 1.281302, 3.661135], [1.44373, 3.621866, 3.65678], [-1.391448, 5.344718, 4.756866], [-0.728691, 7.677697, 4.701734], [3.556107, 5.398177, 15.575917], [-1.376077, 7.780375, 15.598811], [0.744095, 3.826098, 14.450373], [-2.83224, 6.186506, 14.44453], [-1.368502, 8.137949, 13.301902], [-0.71758, 5.79175, 13.286293], [0.773349, 2.674704, 12.292074], [1.418938, 5.02066, 12.307099], [-1.390534, 6.754162, 11.189597], [-0.694849, 9.099512, 11.212413], [0.753587, 1.380818, 10.18754], [1.448115, 3.744547, 10.193803], [-1.375009, 5.432257, 9.091339], [-0.719199, 7.782108, 9.116749], [0.760624, 4.761159, 8.08777], [1.428224, 2.407944, 8.096805], [2.817903, 4.121101, 6.917979], [-0.725308, 6.382415, 6.916124], [1.430678, 2.299789, 5.752546], [-3.535743, 4.707299, 5.704407], [0.743075, 7.163299, 16.583327], [-2.849121, 4.79257, 16.573713], [2.866423, 6.509712, 17.66803], [-0.689101, 4.137657, 17.657489], [0.728032, 5.895397, 18.707463], [1.450158, 8.223711, 18.685624], [-1.414588, 5.25264, 19.76634], [-0.690208, 2.864593, 19.743073], [0.727001, 9.331665, 20.804482], [1.447691, 6.948107, 20.788007], [-1.412777, 3.191612, 0.539194], [-0.692327, 0.808079, 0.519159], [0.729296, 7.269644, 1.581761], [1.445488, 4.877929, 1.555062], [-1.413281, 1.909507, 2.643757], [-0.698069, 4.242624, 2.625454], [0.725174, 5.987011, 3.666559], [-2.834141, 3.607949, 3.667546], [2.87957, 5.356281, 4.755081], [-0.700523, 2.965946, 4.741036], [-0.7304, 5.394848, 15.56646], [-1.37781, 3.056696, 15.597672], [0.741957, 8.548708, 14.446342], [1.437452, 6.190448, 14.447889], [-1.366814, 3.43689, 13.302118], [3.551927, 5.802619, 13.298973], [0.781937, 7.38849, 12.295575], [-2.865332, 5.034848, 12.298791], [2.89221, 6.73886, 11.186572], [-0.705143, 4.377685, 11.196942], [0.743915, 6.08422, 10.209327], [-2.837705, 3.736598, 10.186673], [2.911155, 5.425055, 9.088435], [-0.694539, 3.074072, 9.087303], [-3.496978, 4.793438, 8.110688], [1.479597, 7.079914, 8.153723], [-1.364025, 4.071285, 6.92354], [-0.669499, 1.752189, 6.923217], [1.461188, 6.996466, 5.738172], [0.738483, 4.660936, 5.76828], [0.306644, 8.015611, 6.946655]]}}, {"cell": "(11-22) twin boundary with one N", "site": "interstitial, with the grains slid, 6 neighbours at 1.93–1.96 Å and the next at 2.46", "energy_from_the_grain_eV": -0.401, "dft_version": "0.2.0", "k_mesh": [5, 5, 2], "energy_eV": -410904.06179880124, "stress_GPa": [[0.0341, -0.0134, 0.021], [-0.0134, -0.778, -0.1227], [0.021, -0.1227, -1.3061]], "total_site_moment_bohr_magnetons": 151.99, "start_made_by": "relaxation in the learned potential PET-OMat", "start_angstrom": {"symbols": ["Co", "Co", "Co", "Co", "Co", "Co", "Co", "Co", "Co", "Co", "Co", "Co", "Co", "Co", "Co", "Co", "Co", "Co", "Co", "Co", "Co", "Co", "Co", "Co", "Co", "Co", "Co", "Co", "Co", "Co", "Co", "Co", "Co", "Co", "Co", "Co", "Co", "Co", "Co", "Co", "Co", "Co", "Co", "Co", "Co", "Co", "Co", "Co", "Co", "Co", "Co", "Co", "Co", "Co", "Co", "Co", "Co", "Co", "Co", "Co", "Co", "Co", "Co", "Co", "Co", "Co", "Co", "Co", "Co", "Co", "Co", "Co", "Co", "Co", "Co", "Co", "Co", "Co", "Co", "Co", "N"], "cell": [[4.280244, 4.716176, 0.0], [-4.280244, 4.716176, 0.0], [0.0, 0.786029, 21.322806]], "positions": [[0.727518, 3.001499, 16.6421], [1.44029, 5.360852, 16.642902], [-1.41345, 7.055448, 17.644389], [-0.698591, 9.414039, 17.644027], [-3.560168, 6.423292, 18.724175], [1.448323, 4.065369, 18.722957], [2.869806, 5.781101, 19.759232], [-0.701462, 8.13973, 19.758452], [0.730048, 5.120219, 20.817334], [-2.841523, 7.479494, 20.81682], [2.871577, 3.687701, 0.539692], [-0.701876, 6.046153, 0.539016], [0.728702, 3.029488, 1.593574], [-2.84061, 5.389346, 1.591321], [-1.415453, 7.105701, 2.638415], [3.583906, 4.746866, 2.639332], [0.728673, 1.743771, 3.700944], [1.440967, 4.103055, 3.699152], [-1.401102, 5.813284, 4.739471], [-0.70859, 8.169714, 4.742521], [3.579417, 5.995679, 15.49801], [-1.412243, 8.35359, 15.497956], [0.714969, 2.979646, 14.340139], [-2.828872, 5.341244, 14.342116], [-1.395445, 7.083788, 13.361554], [-0.717522, 4.724954, 13.364703], [0.736935, 1.677753, 12.269529], [1.432588, 4.036692, 12.272337], [-1.416324, 5.760176, 11.251397], [-0.69339, 8.116603, 11.250615], [0.724864, 0.407039, 10.163011], [1.451525, 2.766506, 10.153241], [-1.404576, 4.506565, 9.181813], [-0.711483, 6.837209, 9.147922], [0.780022, 3.8108, 7.986246], [1.432371, 1.468226, 7.986537], [2.869494, 4.487409, 6.825332], [-0.695721, 6.847854, 6.822961], [1.425437, 2.776213, 5.82163], [-3.530157, 5.134308, 5.811594], [0.727193, 7.71714, 16.644094], [-2.840375, 5.360256, 16.642588], [2.867254, 7.055705, 17.644579], [-0.698532, 4.697757, 17.643834], [0.720016, 6.422976, 18.724552], [1.448471, 8.781716, 18.723402], [-1.410338, 5.781251, 19.75914], [-0.701446, 3.423558, 19.758542], [0.730071, 9.837051, 20.816924], [1.438646, 7.479125, 20.816437], [-1.40973, 3.687589, 0.539764], [-0.70221, 1.330424, 0.539147], [0.729659, 7.745095, 1.591771], [1.440874, 5.386599, 1.591071], [-1.413418, 2.387168, 2.639746], [-0.696475, 4.746862, 2.635058], [0.724896, 6.460579, 3.694286], [-2.83638, 4.107493, 3.69425], [2.878624, 5.805595, 4.739356], [-0.703058, 3.454457, 4.732567], [-0.699957, 5.995122, 15.497915], [-1.413357, 3.637387, 15.497549], [0.71675, 7.695422, 14.34292], [1.452997, 5.337106, 14.342242], [-1.393298, 2.365035, 13.360431], [3.563944, 4.724208, 13.360465], [0.732602, 6.394454, 12.276893], [-2.84456, 4.041038, 12.276985], [2.862876, 5.752938, 11.254381], [-0.68811, 3.401929, 11.258995], [0.724577, 5.121019, 10.147744], [-2.861345, 2.75047, 10.207223], [2.88677, 4.476254, 9.146685], [-0.682992, 2.120939, 9.187099], [-3.563798, 3.826278, 7.983276], [1.42065, 6.152281, 7.985055], [-1.42087, 4.518585, 6.787511], [-0.668047, 2.13363, 6.786863], [1.394162, 7.476177, 5.764928], [0.748769, 5.131128, 5.826535], [-1.806522, 3.040583, 7.990188]]}, "relaxed_by_dft_angstrom": {"symbols": ["Co", "Co", "Co", "Co", "Co", "Co", "Co", "Co", "Co", "Co", "Co", "Co", "Co", "Co", "Co", "Co", "Co", "Co", "Co", "Co", "Co", "Co", "Co", "Co", "Co", "Co", "Co", "Co", "Co", "Co", "Co", "Co", "Co", "Co", "Co", "Co", "Co", "Co", "Co", "Co", "Co", "Co", "Co", "Co", "Co", "Co", "Co", "Co", "Co", "Co", "Co", "Co", "Co", "Co", "Co", "Co", "Co", "Co", "Co", "Co", "Co", "Co", "Co", "Co", "Co", "Co", "Co", "Co", "Co", "Co", "Co", "Co", "Co", "Co", "Co", "Co", "Co", "Co", "Co", "Co", "N"], "cell": [[4.280244, 4.716176, 0.0], [-4.280244, 4.716176, 0.0], [0.0, 0.786029, 21.322806]], "positions": [[0.734274, 3.017773, 16.654524], [1.429532, 5.376761, 16.6516], [-1.402395, 7.043911, 17.632704], [-0.714024, 9.403767, 17.632386], [-3.565609, 6.39956, 18.726077], [1.450587, 4.042257, 18.725469], [2.861498, 5.770554, 19.754867], [-0.694157, 8.127601, 19.752084], [0.724201, 5.12244, 20.82085], [-2.83722, 7.478832, 20.817082], [2.8671, 3.68232, 0.530747], [-0.699366, 6.041028, 0.531928], [0.728291, 3.033468, 1.590781], [-2.840147, 5.395196, 1.589145], [-1.412012, 7.104546, 2.632172], [3.581175, 4.736539, 2.622019], [0.731851, 1.737296, 3.703198], [1.435357, 4.090466, 3.694871], [-1.401126, 5.811258, 4.724032], [-0.699641, 8.170982, 4.722361], [3.604235, 5.969118, 15.503929], [-1.440644, 8.323934, 15.504631], [0.735205, 3.035035, 14.344957], [-2.849359, 5.398435, 14.347468], [-1.399216, 7.0578, 13.375213], [-0.712693, 4.694894, 13.377989], [0.719758, 1.694496, 12.262195], [1.443162, 4.049945, 12.267037], [-1.407685, 5.788022, 11.264657], [-0.699664, 8.147536, 11.261437], [0.744851, 0.420209, 10.157081], [1.436357, 2.767755, 10.156409], [-1.390339, 4.490831, 9.204094], [-0.715419, 6.80344, 9.164704], [0.768244, 3.829465, 7.987714], [1.462751, 1.505197, 7.986554], [2.886883, 4.480071, 6.828049], [-0.716531, 6.839348, 6.818683], [1.437694, 2.791407, 5.812685], [-3.527951, 5.152197, 5.813223], [0.733901, 7.735666, 16.65779], [-2.849389, 5.375824, 16.654814], [2.878521, 7.044582, 17.632896], [-0.712887, 4.686215, 17.632945], [0.715665, 6.399189, 18.725919], [1.451225, 8.759242, 18.726879], [-1.418549, 5.770915, 19.755426], [-0.694545, 3.412058, 19.754518], [0.723913, 9.839041, 20.821649], [1.442348, 7.478687, 20.818511], [-1.412601, 3.684595, 0.534078], [-0.700988, 1.325797, 0.531575], [0.729631, 7.748488, 1.590571], [1.441252, 5.391172, 1.592175], [-1.408083, 2.386936, 2.633654], [-0.696904, 4.74268, 2.628754], [0.73189, 6.465873, 3.698763], [-2.83825, 4.097545, 3.682722], [2.868283, 5.797793, 4.713616], [-0.702062, 3.444984, 4.730625], [-0.672142, 5.966685, 15.503214], [-1.442003, 3.60888, 15.501826], [0.73755, 7.744649, 14.348223], [1.434479, 5.389849, 14.341921], [-1.396316, 2.337898, 13.370709], [3.567349, 4.690422, 13.383057], [0.719239, 6.422143, 12.26536], [-2.829717, 4.056222, 12.281351], [2.863635, 5.77611, 11.266781], [-0.699333, 3.420087, 11.252175], [0.749341, 5.131673, 10.158023], [-2.873712, 2.759814, 10.198705], [2.882994, 4.44659, 9.152716], [-0.680884, 2.062895, 9.197286], [-3.606797, 3.873708, 7.988512], [1.411171, 6.138429, 7.988071], [-1.379273, 4.519789, 6.790688], [-0.673704, 2.087928, 6.775126], [1.410595, 7.497457, 5.774412], [0.751652, 5.151613, 5.809891], [-1.830446, 3.052944, 7.983923]]}}, {"cell": "(11-22) twin boundary with one N", "site": "interstitial, 6 neighbours at 1.85–1.88 Å and the next at 3.05", "energy_from_the_grain_eV": -0.127, "dft_version": "0.2.0", "k_mesh": [5, 5, 2], "energy_eV": -410903.77310741163, "stress_GPa": [[-0.9784, -0.0352, -0.055], [-0.0352, -1.4824, 0.1065], [-0.055, 0.1065, -1.7827]], "total_site_moment_bohr_magnetons": 151.47, "start_made_by": "relaxation in the learned potential PET-OMat", "start_angstrom": {"symbols": ["Co", "Co", "Co", "Co", "Co", "Co", "Co", "Co", "Co", "Co", "Co", "Co", "Co", "Co", "Co", "Co", "Co", "Co", "Co", "Co", "Co", "Co", "Co", "Co", "Co", "Co", "Co", "Co", "Co", "Co", "Co", "Co", "Co", "Co", "Co", "Co", "Co", "Co", "Co", "Co", "Co", "Co", "Co", "Co", "Co", "Co", "Co", "Co", "Co", "Co", "Co", "Co", "Co", "Co", "Co", "Co", "Co", "Co", "Co", "Co", "Co", "Co", "Co", "Co", "Co", "Co", "Co", "Co", "Co", "Co", "Co", "Co", "Co", "Co", "Co", "Co", "Co", "Co", "Co", "Co", "N"], "cell": [[4.280244, 4.716176, 0.0], [-4.280244, 4.716176, 0.0], [0.0, 0.786029, 21.322806]], "positions": [[0.720501, 2.54014, 16.585057], [1.402949, 4.871604, 16.580261], [-1.41993, 6.584239, 17.706142], [-0.718708, 8.959663, 17.731628], [-3.549059, 5.970969, 18.735993], [1.44243, 3.600695, 18.720695], [2.864771, 5.31604, 19.797542], [-0.70089, 7.672503, 19.791512], [0.730223, 4.656547, 20.831759], [-2.84093, 7.017287, 20.830438], [2.870802, 3.221676, 0.567928], [-0.703056, 5.577937, 0.568012], [0.726114, 2.568096, 1.60427], [-2.841488, 4.926184, 1.604704], [-1.4161, 6.635847, 2.668984], [3.580407, 4.277818, 2.669188], [0.716518, 1.28222, 3.695787], [1.446884, 3.640282, 3.69469], [-1.403728, 5.352795, 4.786688], [-0.714301, 7.711303, 4.786265], [3.51683, 5.644191, 15.531265], [-1.4923, 7.855441, 15.56208], [0.69908, 3.813543, 14.409873], [-2.824724, 6.185764, 14.379743], [-1.427874, 7.949213, 13.2232], [-0.720613, 5.601811, 13.256922], [0.734154, 2.549316, 12.253853], [1.41249, 4.906278, 12.263039], [-1.426478, 6.621882, 11.157835], [-0.69484, 8.979781, 11.155401], [0.710932, 1.284549, 10.148002], [1.446345, 3.641808, 10.148425], [-1.406701, 5.355341, 9.04628], [-0.717025, 7.713823, 9.045276], [0.732132, 4.666315, 8.071375], [1.42618, 2.307966, 8.072939], [2.839711, 4.073147, 6.917978], [-0.67946, 6.431285, 6.918523], [1.429142, 2.307506, 5.769144], [-3.548018, 4.665293, 5.768643], [0.784318, 7.171758, 16.606842], [-2.784688, 4.938616, 16.601184], [2.853007, 6.604457, 17.697098], [-0.692741, 4.236415, 17.689148], [0.730291, 5.954699, 18.722811], [1.450494, 8.316783, 18.743072], [-1.408687, 5.313298, 19.791536], [-0.701237, 2.955476, 19.792184], [0.729348, 9.378081, 20.831675], [1.434551, 7.017249, 20.831111], [-1.41196, 3.221521, 0.56711], [-0.703583, 0.865356, 0.567462], [0.726055, 7.283167, 1.604729], [1.439619, 4.925449, 1.604704], [-1.415831, 1.919592, 2.668901], [-0.70031, 4.277915, 2.66838], [0.716474, 5.998105, 3.695645], [-2.833145, 3.640332, 3.695162], [2.876494, 5.352952, 4.786723], [-0.714158, 2.995284, 4.786154], [-0.706509, 5.538321, 15.576168], [-1.377633, 3.219079, 15.574264], [0.723325, 8.530125, 14.321434], [1.468484, 6.163465, 14.393087], [-1.403667, 3.235133, 13.24776], [3.559132, 5.612199, 13.206202], [0.732586, 7.257866, 12.258461], [-2.849928, 4.902902, 12.253652], [2.846238, 6.623749, 11.151812], [-0.696055, 4.265089, 11.163359], [0.710098, 5.996014, 10.145546], [-2.836841, 3.641523, 10.148075], [2.875303, 5.356369, 9.043948], [-0.716548, 3.001077, 9.046065], [-3.548567, 4.666159, 8.071923], [1.42709, 7.025136, 8.072494], [-1.440568, 4.073641, 6.918279], [-0.679466, 1.715576, 6.918295], [1.429095, 7.023736, 5.769043], [0.732519, 4.665129, 5.768315], [0.015144, 8.784485, 16.019831]]}, "relaxed_by_dft_angstrom": {"symbols": ["Co", "Co", "Co", "Co", "Co", "Co", "Co", "Co", "Co", "Co", "Co", "Co", "Co", "Co", "Co", "Co", "Co", "Co", "Co", "Co", "Co", "Co", "Co", "Co", "Co", "Co", "Co", "Co", "Co", "Co", "Co", "Co", "Co", "Co", "Co", "Co", "Co", "Co", "Co", "Co", "Co", "Co", "Co", "Co", "Co", "Co", "Co", "Co", "Co", "Co", "Co", "Co", "Co", "Co", "Co", "Co", "Co", "Co", "Co", "Co", "Co", "Co", "Co", "Co", "Co", "Co", "Co", "Co", "Co", "Co", "Co", "Co", "Co", "Co", "Co", "Co", "Co", "Co", "Co", "Co", "N"], "cell": [[4.280244, 4.716176, 0.0], [-4.280244, 4.716176, 0.0], [0.0, 0.786029, 21.322806]], "positions": [[0.719081, 2.539846, 16.59219], [1.394062, 4.869345, 16.593996], [-1.416268, 6.576047, 17.71733], [-0.731896, 8.953813, 17.732429], [-3.545104, 5.951633, 18.741055], [1.434893, 3.58899, 18.737991], [2.871382, 5.285612, 19.79287], [-0.701089, 7.652856, 19.805991], [0.729135, 4.645955, 20.835448], [-2.841065, 7.006599, 20.837213], [2.86779, 3.216378, 0.571397], [-0.700063, 5.570981, 0.575112], [0.72336, 2.563734, 1.605823], [-2.839298, 4.922908, 1.606971], [-1.420066, 6.629965, 2.667971], [3.58571, 4.272515, 2.668321], [0.71329, 1.288986, 3.698131], [1.451852, 3.646005, 3.698462], [-1.404445, 5.361288, 4.788203], [-0.712284, 7.71915, 4.78907], [3.509295, 5.663104, 15.530353], [-1.51035, 7.817235, 15.544228], [0.702272, 3.837792, 14.396702], [-2.831324, 6.208326, 14.363031], [-1.420001, 7.979473, 13.206904], [-0.729798, 5.628301, 13.258487], [0.737236, 2.547342, 12.250283], [1.405029, 4.90875, 12.258331], [-1.423614, 6.620507, 11.156105], [-0.693901, 8.977997, 11.153056], [0.711296, 1.291715, 10.13947], [1.446744, 3.647618, 10.148582], [-1.405854, 5.355871, 9.041693], [-0.716753, 7.714184, 9.037805], [0.730225, 4.658836, 8.072364], [1.430678, 2.305275, 8.072765], [2.836057, 4.087014, 6.915366], [-0.674831, 6.444874, 6.916545], [1.432564, 2.314612, 5.765576], [-3.549776, 4.673609, 5.764249], [0.786396, 7.174499, 16.600127], [-2.769157, 4.94979, 16.610269], [2.860852, 6.592004, 17.708453], [-0.68997, 4.234704, 17.706173], [0.73683, 5.936306, 18.727157], [1.446424, 8.30635, 18.747454], [-1.406628, 5.292454, 19.795932], [-0.703862, 2.942102, 19.799129], [0.731595, 9.362369, 20.837321], [1.438243, 7.002871, 20.834586], [-1.414691, 3.215004, 0.573461], [-0.701725, 0.858469, 0.570806], [0.724208, 7.277579, 1.605769], [1.442754, 4.923231, 1.609147], [-1.419371, 1.913553, 2.669844], [-0.69499, 4.272354, 2.670482], [0.713585, 6.00461, 3.698264], [-2.828748, 3.645706, 3.696893], [2.875772, 5.361234, 4.789195], [-0.712338, 3.003235, 4.790187], [-0.698274, 5.538625, 15.586351], [-1.373294, 3.223918, 15.566743], [0.729747, 8.561657, 14.313583], [1.443464, 6.175357, 14.389646], [-1.395207, 3.244282, 13.24207], [3.548871, 5.623342, 13.202863], [0.742027, 7.262618, 12.248449], [-2.851103, 4.90915, 12.242026], [2.850326, 6.62005, 11.146113], [-0.700618, 4.263048, 11.162826], [0.709011, 6.001267, 10.139749], [-2.834777, 3.647813, 10.139694], [2.875664, 5.35522, 9.03709], [-0.715716, 3.000974, 9.043078], [-3.549757, 4.660356, 8.071381], [1.430884, 7.017042, 8.074539], [-1.443857, 4.088388, 6.916296], [-0.674139, 1.730645, 6.916816], [1.432141, 7.033042, 5.766726], [0.730064, 4.673626, 5.764852], [0.005106, 8.757491, 16.017574]]}}, {"cell": "clean (10-13) twin boundary", "dft_version": "0.2.0", "k_mesh": [5, 4, 2], "energy_eV": -492624.10364061885, "stress_GPa": [[1.2645, -0.041, 0.0491], [-0.041, -0.2056, 0.6245], [0.0491, 0.6245, -1.3736]], "total_site_moment_bohr_magnetons": 182.85, "start_made_by": "relaxation in the learned potential PET-OMat", "start_angstrom": {"symbols": ["Co", "Co", "Co", "Co", "Co", "Co", "Co", "Co", "Co", "Co", "Co", "Co", "Co", "Co", "Co", "Co", "Co", "Co", "Co", "Co", "Co", "Co", "Co", "Co", "Co", "Co", "Co", "Co", "Co", "Co", "Co", "Co", "Co", "Co", "Co", "Co", "Co", "Co", "Co", "Co", "Co", "Co", "Co", "Co", "Co", "Co", "Co", "Co", "Co", "Co", "Co", "Co", "Co", "Co", "Co", "Co", "Co", "Co", "Co", "Co", "Co", "Co", "Co", "Co", "Co", "Co", "Co", "Co", "Co", "Co", "Co", "Co", "Co", "Co", "Co", "Co", "Co", "Co", "Co", "Co", "Co", "Co", "Co", "Co", "Co", "Co", "Co", "Co", "Co", "Co", "Co", "Co", "Co", "Co", "Co", "Co"], "cell": [[7.4136, -0.0, -0.0], [-1.2356, 7.573413, -0.0], [-1.215007, 3.408036, 18.323157]], "positions": [[-0.071308, 6.622977, 14.481164], [2.400143, 10.134631, 14.23582], [1.165683, 8.470798, 15.61734], [-0.070311, 4.372035, 15.399248], [2.402095, 10.296046, 16.721732], [1.16606, 6.199172, 16.549107], [-0.068477, 4.54036, 17.865821], [-0.068237, 8.03134, 17.679883], [2.383431, 2.960263, 0.669732], [2.383671, 6.451243, 0.483794], [1.149134, 4.792431, 1.800508], [-0.086902, 0.695556, 1.627882], [2.385504, 6.619567, 2.950367], [1.149511, 2.520805, 2.732275], [-0.084949, 0.856972, 4.113794], [2.386501, 4.368625, 3.86845], [3.635179, 8.303129, 13.210129], [1.162331, 4.779273, 13.293184], [-0.075213, 2.949952, 12.064503], [-0.074289, 6.498415, 12.054003], [1.15883, 4.775444, 10.830948], [1.159183, 8.288173, 10.879035], [2.392717, 6.615387, 9.615849], [1.15929, 2.550564, 9.904503], [1.155904, 8.441039, 8.445111], [-0.077523, 4.376215, 8.733765], [1.156011, 2.70343, 7.470579], [1.156364, 6.216159, 7.518666], [2.389483, 4.493188, 6.295611], [2.390407, 8.041651, 6.285111], [1.152863, 6.21233, 5.05643], [1.151215, 2.688474, 5.139485], [2.399892, 6.622977, 14.481164], [4.871343, 10.134631, 14.23582], [3.636883, 8.470798, 15.61734], [2.400889, 4.372035, 15.399248], [4.873295, 10.296046, 16.721732], [3.63726, 6.199172, 16.549107], [2.402723, 4.54036, 17.865821], [2.402963, 8.03134, 17.679883], [4.854631, 2.960263, 0.669732], [4.854871, 6.451243, 0.483794], [3.620334, 4.792431, 1.800508], [2.384298, 0.695556, 1.627882], [4.856704, 6.619567, 2.950367], [3.620711, 2.520805, 2.732275], [2.386251, 0.856972, 4.113794], [4.857701, 4.368625, 3.86845], [-1.307221, 8.303129, 13.210129], [3.633531, 4.779273, 13.293184], [2.395987, 2.949952, 12.064503], [2.396911, 6.498415, 12.054003], [3.63003, 4.775444, 10.830948], [3.630383, 8.288173, 10.879035], [4.863917, 6.615387, 9.615849], [3.63049, 2.550564, 9.904503], [3.627104, 8.441039, 8.445111], [2.393677, 4.376215, 8.733765], [3.627211, 2.70343, 7.470579], [3.627564, 6.216159, 7.518666], [4.860683, 4.493188, 6.295611], [4.861607, 8.041651, 6.285111], [3.624063, 6.21233, 5.05643], [3.622415, 2.688474, 5.139485], [4.871092, 6.622977, 14.481164], [-0.071057, 10.134631, 14.23582], [-1.305517, 8.470798, 15.61734], [4.872089, 4.372035, 15.399248], [-0.069105, 10.296046, 16.721732], [-1.30514, 6.199172, 16.549107], [4.873923, 4.54036, 17.865821], [4.874163, 8.03134, 17.679883], [-0.087769, 2.960263, 0.669732], [-0.087529, 6.451243, 0.483794], [6.091534, 4.792431, 1.800508], [4.855498, 0.695556, 1.627882], [-0.085696, 6.619567, 2.950367], [6.091911, 2.520805, 2.732275], [4.857451, 0.856972, 4.113794], [-0.084699, 4.368625, 3.86845], [1.163979, 8.303129, 13.210129], [6.104731, 4.779273, 13.293184], [4.867187, 2.949952, 12.064503], [4.868111, 6.498415, 12.054003], [6.10123, 4.775444, 10.830948], [-1.312017, 8.288173, 10.879035], [-0.078483, 6.615387, 9.615849], [6.10169, 2.550564, 9.904503], [-1.315296, 8.441039, 8.445111], [4.864877, 4.376215, 8.733765], [6.098411, 2.70343, 7.470579], [6.098764, 6.216159, 7.518666], [-0.081717, 4.493188, 6.295611], [-0.080793, 8.041651, 6.285111], [6.095263, 6.21233, 5.05643], [6.093615, 2.688474, 5.139485]]}, "relaxed_by_dft_angstrom": {"symbols": ["Co", "Co", "Co", "Co", "Co", "Co", "Co", "Co", "Co", "Co", "Co", "Co", "Co", "Co", "Co", "Co", "Co", "Co", "Co", "Co", "Co", "Co", "Co", "Co", "Co", "Co", "Co", "Co", "Co", "Co", "Co", "Co", "Co", "Co", "Co", "Co", "Co", "Co", "Co", "Co", "Co", "Co", "Co", "Co", "Co", "Co", "Co", "Co", "Co", "Co", "Co", "Co", "Co", "Co", "Co", "Co", "Co", "Co", "Co", "Co", "Co", "Co", "Co", "Co", "Co", "Co", "Co", "Co", "Co", "Co", "Co", "Co", "Co", "Co", "Co", "Co", "Co", "Co", "Co", "Co", "Co", "Co", "Co", "Co", "Co", "Co", "Co", "Co", "Co", "Co", "Co", "Co", "Co", "Co", "Co", "Co"], "cell": [[7.4136, 0.0, 0.0], [-1.2356, 7.573413, 0.0], [-1.215007, 3.408036, 18.323157]], "positions": [[-0.06932, 6.64885, 14.47396], [2.400984, 10.188951, 14.239893], [1.166637, 8.493924, 15.610114], [-0.069882, 4.396785, 15.414468], [2.402877, 10.306472, 16.720107], [1.166482, 6.215333, 16.553379], [-0.067511, 4.54457, 17.866509], [-0.068581, 8.035026, 17.674411], [2.383775, 2.956576, 0.675203], [2.382705, 6.447033, 0.483105], [1.148712, 4.776269, 1.796236], [-0.087683, 0.68513, 1.629508], [2.385076, 6.594818, 2.935146], [1.148557, 2.497679, 2.739501], [-0.08579, 0.802652, 4.109722], [2.384514, 4.342753, 3.875654], [3.637808, 8.35349, 13.205769], [1.164238, 4.825351, 13.292336], [-0.073833, 2.960245, 12.063854], [-0.073758, 6.544958, 12.053278], [1.159217, 4.806254, 10.841246], [1.15712, 8.32475, 10.874947], [2.392562, 6.612077, 9.636264], [1.158405, 2.586865, 9.895426], [1.156789, 8.404738, 8.454189], [-0.077368, 4.379525, 8.713351], [1.158074, 2.666853, 7.474667], [1.155977, 6.185349, 7.508368], [2.388952, 4.446644, 6.296336], [2.389027, 8.031358, 6.285761], [1.150956, 6.166251, 5.057279], [1.148586, 2.638112, 5.143846], [2.40188, 6.64885, 14.47396], [4.872184, 10.188951, 14.239893], [3.637837, 8.493924, 15.610114], [2.401318, 4.396785, 15.414468], [4.874077, 10.306472, 16.720107], [3.637682, 6.215333, 16.553379], [2.403689, 4.54457, 17.866509], [2.402619, 8.035026, 17.674411], [4.854975, 2.956576, 0.675203], [4.853905, 6.447033, 0.483105], [3.619912, 4.776269, 1.796236], [2.383517, 0.68513, 1.629508], [4.856276, 6.594818, 2.935146], [3.619757, 2.497679, 2.739501], [2.38541, 0.802652, 4.109722], [4.855714, 4.342753, 3.875654], [-1.304592, 8.35349, 13.205769], [3.635438, 4.825351, 13.292336], [2.397367, 2.960245, 12.063854], [2.397442, 6.544958, 12.053278], [3.630417, 4.806254, 10.841246], [3.62832, 8.32475, 10.874947], [4.863762, 6.612077, 9.636264], [3.629605, 2.586865, 9.895426], [3.627989, 8.404738, 8.454189], [2.393832, 4.379525, 8.713351], [3.629274, 2.666853, 7.474667], [3.627177, 6.185349, 7.508368], [4.860152, 4.446644, 6.296336], [4.860227, 8.031358, 6.285761], [3.622156, 6.166251, 5.057279], [3.619786, 2.638112, 5.143846], [4.87308, 6.64885, 14.47396], [-0.070216, 10.188951, 14.239893], [-1.304563, 8.493924, 15.610114], [4.872518, 4.396785, 15.414468], [-0.068323, 10.306472, 16.720107], [-1.304718, 6.215333, 16.553379], [4.874889, 4.54457, 17.866509], [4.873819, 8.035026, 17.674411], [-0.087425, 2.956576, 0.675203], [-0.088495, 6.447033, 0.483105], [6.091112, 4.776269, 1.796236], [4.854717, 0.68513, 1.629508], [-0.086124, 6.594818, 2.935146], [6.090957, 2.497679, 2.739501], [4.85661, 0.802652, 4.109722], [-0.086686, 4.342753, 3.875654], [1.166608, 8.35349, 13.205769], [6.106638, 4.825351, 13.292336], [4.868567, 2.960245, 12.063854], [4.868642, 6.544958, 12.053278], [6.101617, 4.806254, 10.841246], [-1.31408, 8.32475, 10.874947], [-0.078638, 6.612077, 9.636264], [6.100805, 2.586865, 9.895426], [-1.314411, 8.404738, 8.454189], [4.865032, 4.379525, 8.713351], [6.100474, 2.666853, 7.474667], [6.098377, 6.185349, 7.508368], [-0.082248, 4.446644, 6.296336], [-0.082173, 8.031358, 6.285761], [6.093356, 6.166251, 5.057279], [6.090986, 2.638112, 5.143846]]}}, {"cell": "(10-13) twin boundary with one N", "site": "interstitial, with like sites only 2.47 Å apart, 6 neighbours at 1.94–1.95 Å and the next at 2.40", "energy_from_the_grain_eV": -0.359, "dft_version": "0.2.0", "k_mesh": [5, 4, 2], "energy_eV": -493008.58917192457, "stress_GPa": [[0.3601, -0.0147, 0.0283], [-0.0147, -1.2365, 0.5799], [0.0283, 0.5799, -2.3381]], "total_site_moment_bohr_magnetons": 181.94, "start_made_by": "relaxation in the learned potential PET-OMat", "start_angstrom": {"symbols": ["Co", "Co", "Co", "Co", "Co", "Co", "Co", "Co", "Co", "Co", "Co", "Co", "Co", "Co", "Co", "Co", "Co", "Co", "Co", "Co", "Co", "Co", "Co", "Co", "Co", "Co", "Co", "Co", "Co", "Co", "Co", "Co", "Co", "Co", "Co", "Co", "Co", "Co", "Co", "Co", "Co", "Co", "Co", "Co", "Co", "Co", "Co", "Co", "Co", "Co", "Co", "Co", "Co", "Co", "Co", "Co", "Co", "Co", "Co", "Co", "Co", "Co", "Co", "Co", "Co", "Co", "Co", "Co", "Co", "Co", "Co", "Co", "Co", "Co", "Co", "Co", "Co", "Co", "Co", "Co", "Co", "Co", "Co", "Co", "Co", "Co", "Co", "Co", "Co", "Co", "Co", "Co", "Co", "Co", "Co", "Co", "N"], "cell": [[7.4136, 0.0, 0.0], [-1.2356, 7.573413, 0.0], [-1.215007, 3.408036, 18.323157]], "positions": [[-0.071022, 6.647662, 14.489074], [2.402212, 10.209888, 14.322192], [1.163757, 8.496745, 15.633497], [-0.070154, 4.40348, 15.428313], [2.403403, 10.316752, 16.738497], [1.164711, 6.219829, 16.570545], [-0.067829, 4.549428, 17.877649], [-0.069971, 8.041009, 17.686573], [2.382635, 2.962697, 0.68507], [2.381687, 6.451539, 0.493237], [1.147428, 4.781381, 1.803121], [-0.087585, 0.689814, 1.637144], [2.384388, 6.599959, 2.93908], [1.148286, 2.502105, 2.744502], [-0.086894, 0.806853, 4.112117], [2.382517, 4.347923, 3.877002], [3.654282, 8.339561, 13.248313], [1.157443, 4.824251, 13.303734], [-0.072503, 2.959702, 12.069036], [-0.073173, 6.554931, 12.058415], [1.152762, 4.80461, 10.840856], [1.140142, 8.312481, 10.844351], [2.392197, 6.603212, 9.622068], [1.150955, 2.590617, 9.883267], [1.155336, 8.407552, 8.444877], [-0.075915, 4.385262, 8.709787], [1.159887, 2.670472, 7.472097], [1.154788, 6.188741, 7.501397], [2.388169, 4.45131, 6.293037], [2.389267, 8.034803, 6.283177], [1.150064, 6.170357, 5.056189], [1.145506, 2.641623, 5.143884], [2.402258, 6.642682, 14.497704], [4.880069, 10.195199, 14.259614], [3.641478, 8.496209, 15.632321], [2.398128, 4.408707, 15.429587], [4.875061, 10.310729, 16.731766], [3.640677, 6.218419, 16.570108], [2.403025, 4.550547, 17.878563], [2.40304, 8.039608, 17.68874], [4.855229, 2.962281, 0.684706], [4.854737, 6.451249, 0.49353], [3.618977, 4.782095, 1.803257], [2.383153, 0.689934, 1.636026], [4.855804, 6.599668, 2.939148], [3.619459, 2.50192, 2.741228], [2.383988, 0.806299, 4.111297], [4.854654, 4.347488, 3.876754], [-1.301612, 8.357312, 13.209785], [3.643171, 4.836688, 13.31043], [2.385852, 3.003283, 12.067998], [2.395884, 6.492978, 12.05938], [3.638611, 4.817776, 10.832618], [3.643721, 8.310285, 10.842961], [4.86913, 6.610712, 9.630045], [3.630719, 2.605697, 9.824821], [3.633213, 8.406843, 8.445183], [2.392999, 4.387479, 8.707547], [3.63321, 2.67427, 7.460171], [3.62991, 6.18696, 7.502496], [4.861245, 4.450921, 6.292075], [4.86112, 8.035201, 6.284762], [3.621776, 6.170301, 5.056452], [3.615752, 2.642318, 5.135308], [4.878463, 6.650496, 14.489086], [-0.07537, 10.194023, 14.261199], [-1.303832, 8.49624, 15.61846], [4.879291, 4.410247, 15.430846], [-0.069089, 10.311212, 16.732254], [-1.302389, 6.222957, 16.56909], [4.876958, 4.549768, 17.879382], [4.87605, 8.040581, 17.686133], [-0.087508, 2.961493, 0.68601], [-0.088894, 6.452807, 0.492188], [6.090607, 4.781029, 1.802922], [4.854846, 0.689293, 1.635831], [-0.0868, 6.599018, 2.938828], [6.090622, 2.501848, 2.744384], [4.855613, 0.806328, 4.111379], [-0.088352, 4.346433, 3.878439], [1.151875, 8.341165, 13.250418], [6.109181, 4.82653, 13.298193], [4.884794, 2.997016, 12.067547], [4.871004, 6.555889, 12.058547], [6.104551, 4.807662, 10.845211], [-1.315198, 8.327215, 10.879892], [-0.080814, 6.610569, 9.631311], [6.111517, 2.593012, 9.883399], [-1.312467, 8.405516, 8.455773], [4.8725, 4.389014, 8.706134], [6.10515, 2.670339, 7.472243], [6.100745, 6.190989, 7.5024], [-0.082733, 4.449856, 6.294462], [-0.082797, 8.035758, 6.284619], [6.093252, 6.170228, 5.055882], [6.086722, 2.641, 5.143894], [2.397361, 9.096126, 12.046099]]}, "relaxed_by_dft_angstrom": {"symbols": ["Co", "Co", "Co", "Co", "Co", "Co", "Co", "Co", "Co", "Co", "Co", "Co", "Co", "Co", "Co", "Co", "Co", "Co", "Co", "Co", "Co", "Co", "Co", "Co", "Co", "Co", "Co", "Co", "Co", "Co", "Co", "Co", "Co", "Co", "Co", "Co", "Co", "Co", "Co", "Co", "Co", "Co", "Co", "Co", "Co", "Co", "Co", "Co", "Co", "Co", "Co", "Co", "Co", "Co", "Co", "Co", "Co", "Co", "Co", "Co", "Co", "Co", "Co", "Co", "Co", "Co", "Co", "Co", "Co", "Co", "Co", "Co", "Co", "Co", "Co", "Co", "Co", "Co", "Co", "Co", "Co", "Co", "Co", "Co", "Co", "Co", "Co", "Co", "Co", "Co", "Co", "Co", "Co", "Co", "Co", "Co", "N"], "cell": [[7.4136, 0.0, 0.0], [-1.2356, 7.573413, 0.0], [-1.215007, 3.408036, 18.323157]], "positions": [[-0.073596, 6.645355, 14.496907], [2.400474, 10.190512, 14.309992], [1.165233, 8.491546, 15.641624], [-0.071434, 4.402227, 15.428158], [2.401876, 10.323923, 16.725694], [1.162011, 6.219454, 16.571601], [-0.068771, 4.548951, 17.876692], [-0.073391, 8.041033, 17.693988], [2.382146, 2.965609, 0.680503], [2.381345, 6.452658, 0.494121], [1.147798, 4.78362, 1.800919], [-0.088924, 0.688888, 1.64002], [2.384025, 6.602878, 2.934262], [1.147664, 2.503982, 2.747363], [-0.08791, 0.811691, 4.10599], [2.381926, 4.353461, 3.878894], [3.659875, 8.314893, 13.261676], [1.150321, 4.806996, 13.301895], [-0.072859, 2.926297, 12.068189], [-0.069983, 6.552691, 12.058851], [1.148116, 4.787179, 10.843054], [1.132668, 8.286258, 10.82801], [2.393757, 6.607364, 9.633736], [1.152378, 2.581044, 9.879757], [1.161792, 8.404421, 8.433634], [-0.072291, 4.388847, 8.713261], [1.166076, 2.675798, 7.474224], [1.155562, 6.19429, 7.49636], [2.389383, 4.455881, 6.294889], [2.389495, 8.047518, 6.27946], [1.149262, 6.179335, 5.062905], [1.143524, 2.650643, 5.138522], [2.399501, 6.652134, 14.483764], [4.876191, 10.188682, 14.261618], [3.639902, 8.49156, 15.640701], [2.394964, 4.41213, 15.428017], [4.873819, 10.311162, 16.730659], [3.639773, 6.219543, 16.570395], [2.402605, 4.550596, 17.879081], [2.401905, 8.039127, 17.692161], [4.853634, 2.965995, 0.680628], [4.85262, 6.451879, 0.493602], [3.618325, 4.783824, 1.803317], [2.38244, 0.692256, 1.636005], [4.854894, 6.602591, 2.936218], [3.619148, 2.503331, 2.746808], [2.383193, 0.810354, 4.10681], [4.852644, 4.351414, 3.878924], [-1.306177, 8.346455, 13.213356], [3.643748, 4.811992, 13.308052], [2.370277, 3.048404, 12.07559], [2.397744, 6.478123, 12.058342], [3.641718, 4.79167, 10.839988], [3.660096, 8.28351, 10.825938], [4.874685, 6.60204, 9.627526], [3.632173, 2.588862, 9.845783], [3.634053, 8.403418, 8.435085], [2.39489, 4.395648, 8.712663], [3.638292, 2.684768, 7.473023], [3.63351, 6.194328, 7.496532], [4.862863, 4.456566, 6.290894], [4.864222, 8.044621, 6.280344], [3.619857, 6.180531, 5.061941], [3.613077, 2.651304, 5.135042], [4.878132, 6.64175, 14.49351], [-0.073979, 10.181894, 14.26487], [-1.306881, 8.493319, 15.61897], [4.878808, 4.405263, 15.43845], [-0.068993, 10.314211, 16.725575], [-1.304425, 6.223405, 16.574492], [4.875009, 4.5509, 17.880113], [4.877214, 8.037519, 17.695542], [-0.087951, 2.961094, 0.684761], [-0.089236, 6.45487, 0.494474], [6.08949, 4.784904, 1.801222], [4.853653, 0.692012, 1.636701], [-0.086421, 6.600823, 2.936448], [6.0901, 2.504416, 2.747496], [4.854805, 0.811148, 4.106667], [-0.089423, 4.351568, 3.878673], [1.140259, 8.316896, 13.259925], [6.111972, 4.821098, 13.295916], [4.90267, 3.040448, 12.075893], [4.869438, 6.549862, 12.05973], [6.109732, 4.800565, 10.84894], [-1.311053, 8.318564, 10.879453], [-0.080381, 6.608047, 9.624506], [6.111933, 2.587535, 9.883218], [-1.311098, 8.409387, 8.458013], [4.872673, 4.388445, 8.703141], [6.108486, 2.675495, 7.473722], [6.102691, 6.200938, 7.494368], [-0.081546, 4.453887, 6.29445], [-0.084406, 8.047191, 6.279929], [6.092721, 6.178423, 5.06053], [6.086128, 2.648118, 5.140741], [2.397821, 9.152206, 12.026536]]}}, {"cell": "(10-13) twin boundary with one N", "site": "interstitial, with like sites only 2.47 Å apart, 6 neighbours at 1.84–1.90 Å and the next at 3.02", "energy_from_the_grain_eV": -0.054, "dft_version": "0.2.0", "k_mesh": [5, 4, 2], "energy_eV": -493008.275186369, "stress_GPa": [[-0.7047, -0.0122, 0.0191], [-0.0122, -1.8065, 0.5844], [0.0191, 0.5844, -2.7063]], "total_site_moment_bohr_magnetons": 181.47, "start_made_by": "relaxation in the learned potential PET-OMat", "start_angstrom": {"symbols": ["Co", "Co", "Co", "Co", "Co", "Co", "Co", "Co", "Co", "Co", "Co", "Co", "Co", "Co", "Co", "Co", "Co", "Co", "Co", "Co", "Co", "Co", "Co", "Co", "Co", "Co", "Co", "Co", "Co", "Co", "Co", "Co", "Co", "Co", "Co", "Co", "Co", "Co", "Co", "Co", "Co", "Co", "Co", "Co", "Co", "Co", "Co", "Co", "Co", "Co", "Co", "Co", "Co", "Co", "Co", "Co", "Co", "Co", "Co", "Co", "Co", "Co", "Co", "Co", "Co", "Co", "Co", "Co", "Co", "Co", "Co", "Co", "Co", "Co", "Co", "Co", "Co", "Co", "Co", "Co", "Co", "Co", "Co", "Co", "Co", "Co", "Co", "Co", "Co", "Co", "Co", "Co", "Co", "Co", "Co", "Co", "N"], "cell": [[7.4136, 0.0, 0.0], [-1.2356, 7.573413, 0.0], [-1.215007, 3.408036, 18.323157]], "positions": [[-0.065906, 6.654641, 14.478665], [2.403684, 10.193648, 14.244782], [1.16806, 8.500428, 15.611181], [-0.067875, 4.402885, 15.414515], [2.404421, 10.313447, 16.716265], [1.169411, 6.222339, 16.549798], [-0.066291, 4.553044, 17.856037], [-0.065939, 8.042913, 17.670463], [2.387413, 2.966013, 0.662604], [2.384012, 6.454997, 0.47448], [1.148415, 4.784471, 1.791571], [-0.093655, 0.701003, 1.602846], [2.407468, 6.594327, 2.912886], [1.151648, 2.522435, 2.717656], [-0.156435, 0.87861, 4.069115], [2.392423, 4.34366, 3.872912], [3.643082, 8.358, 13.212348], [1.166269, 4.829436, 13.30026], [-0.073311, 2.963607, 12.074749], [-0.072984, 6.546345, 12.064832], [1.159606, 4.807537, 10.855733], [1.153686, 8.325228, 10.892343], [2.392371, 6.608087, 9.654042], [1.157756, 2.585873, 9.914207], [1.15995, 8.40219, 8.483761], [-0.078488, 4.376119, 8.736109], [1.158105, 2.667886, 7.497305], [1.163559, 6.174271, 7.541855], [2.401783, 4.428707, 6.321224], [2.41504, 8.038163, 6.32074], [1.223639, 6.10108, 5.078722], [1.149589, 2.683013, 5.150234], [2.405311, 6.655146, 14.477364], [4.874951, 10.1937, 14.244266], [3.639855, 8.500928, 15.609625], [2.403315, 4.403376, 15.414687], [4.875109, 10.314135, 16.716079], [3.640254, 6.223499, 16.547308], [2.4069, 4.551328, 17.859029], [2.404468, 8.043637, 17.666737], [4.855204, 2.965774, 0.657266], [4.853944, 6.455796, 0.47437], [3.620265, 4.781346, 1.78344], [2.390727, 0.697657, 1.602403], [4.832836, 6.597101, 2.912319], [3.631537, 2.517599, 2.720578], [2.458093, 0.873658, 4.066117], [4.849119, 4.350788, 3.876138], [-1.299116, 8.357528, 13.215152], [3.637517, 4.829394, 13.300693], [2.397986, 2.963522, 12.075138], [2.398604, 6.546467, 12.064293], [3.630795, 4.806168, 10.856602], [3.625001, 8.325531, 10.888932], [4.861463, 6.607286, 9.654191], [3.629565, 2.585052, 9.912365], [3.628837, 8.398181, 8.477861], [2.396773, 4.373714, 8.733973], [3.629291, 2.655042, 7.491246], [3.626319, 6.17873, 7.52617], [4.847714, 4.435608, 6.325559], [4.83211, 8.040881, 6.322596], [3.620164, 6.164836, 5.064607], [3.627576, 2.649043, 5.148395], [4.876873, 6.65536, 14.477717], [-0.0675, 10.193824, 14.244558], [-1.302468, 8.500985, 15.612184], [4.874868, 4.403679, 15.414762], [-0.066693, 10.313598, 16.7165], [-1.302682, 6.222825, 16.551028], [4.874898, 4.551888, 17.859472], [4.874308, 8.044362, 17.668564], [-0.08918, 2.970132, 0.66539], [-0.088029, 6.453025, 0.472094], [6.088992, 4.78627, 1.788083], [4.854979, 0.699726, 1.62214], [-0.087613, 6.575619, 2.892217], [6.077603, 2.521953, 2.72318], [4.857063, 0.807534, 4.116461], [-0.091857, 4.314813, 3.869692], [1.171813, 8.357393, 13.215006], [6.108565, 4.829412, 13.300343], [4.869154, 2.963282, 12.074765], [4.869234, 6.546531, 12.064537], [6.101462, 4.807546, 10.856272], [-1.317788, 8.325088, 10.891965], [-0.079728, 6.610987, 9.654396], [6.099002, 2.586441, 9.912354], [-1.318965, 8.40484, 8.484018], [4.864215, 4.371816, 8.732798], [6.10254, 2.662719, 7.49109], [6.08971, 6.177302, 7.543765], [-0.086449, 4.431544, 6.324889], [-0.081994, 8.068312, 6.384452], [6.015666, 6.107591, 5.08109], [6.075541, 2.651494, 5.154065], [-0.083391, 7.357708, 4.645772]]}, "relaxed_by_dft_angstrom": {"symbols": ["Co", "Co", "Co", "Co", "Co", "Co", "Co", "Co", "Co", "Co", "Co", "Co", "Co", "Co", "Co", "Co", "Co", "Co", "Co", "Co", "Co", "Co", "Co", "Co", "Co", "Co", "Co", "Co", "Co", "Co", "Co", "Co", "Co", "Co", "Co", "Co", "Co", "Co", "Co", "Co", "Co", "Co", "Co", "Co", "Co", "Co", "Co", "Co", "Co", "Co", "Co", "Co", "Co", "Co", "Co", "Co", "Co", "Co", "Co", "Co", "Co", "Co", "Co", "Co", "Co", "Co", "Co", "Co", "Co", "Co", "Co", "Co", "Co", "Co", "Co", "Co", "Co", "Co", "Co", "Co", "Co", "Co", "Co", "Co", "Co", "Co", "Co", "Co", "Co", "Co", "Co", "Co", "Co", "Co", "Co", "Co", "N"], "cell": [[7.4136, 0.0, 0.0], [-1.2356, 7.573413, 0.0], [-1.215007, 3.408036, 18.323157]], "positions": [[-0.065434, 6.644134, 14.477142], [2.403506, 10.188284, 14.242783], [1.167596, 8.492764, 15.610149], [-0.068214, 4.395316, 15.416218], [2.405274, 10.307784, 16.710407], [1.168674, 6.214163, 16.55204], [-0.066127, 4.547477, 17.849794], [-0.065755, 8.032871, 17.671281], [2.388146, 2.95494, 0.657187], [2.387675, 6.445699, 0.474258], [1.150888, 4.774982, 1.779906], [-0.092645, 0.685984, 1.612305], [2.409319, 6.591905, 2.907866], [1.155266, 2.513703, 2.728289], [-0.165389, 0.904741, 4.074792], [2.401388, 4.341839, 3.870745], [3.645949, 8.349456, 13.219526], [1.167781, 4.821133, 13.296472], [-0.072831, 2.957845, 12.074815], [-0.07305, 6.542415, 12.06431], [1.157502, 4.801713, 10.856486], [1.151793, 8.327431, 10.893884], [2.390892, 6.61437, 9.655446], [1.153857, 2.584991, 9.911271], [1.157695, 8.411506, 8.476373], [-0.08011, 4.388351, 8.739617], [1.158256, 2.686202, 7.50621], [1.16405, 6.189601, 7.543607], [2.403847, 4.451476, 6.325369], [2.414747, 8.051951, 6.325612], [1.225929, 6.098322, 5.07399], [1.153217, 2.712189, 5.155709], [2.40567, 6.647466, 14.47581], [4.876145, 10.187432, 14.244636], [3.640221, 8.492878, 15.610551], [2.402554, 4.396276, 15.417714], [4.876341, 10.305854, 16.715163], [3.640224, 6.215016, 16.548797], [2.406386, 4.54135, 17.856742], [2.404447, 8.036239, 17.666758], [4.855389, 2.957959, 0.649168], [4.85179, 6.448951, 0.47221], [3.621006, 4.773408, 1.775427], [2.391393, 0.682225, 1.611907], [4.831372, 6.595715, 2.906922], [3.632326, 2.512545, 2.719294], [2.4682, 0.897448, 4.075026], [4.844382, 4.348902, 3.868751], [-1.296313, 8.349163, 13.217875], [3.637965, 4.821048, 13.298546], [2.397253, 2.958194, 12.072745], [2.397381, 6.542412, 12.064184], [3.629385, 4.803063, 10.8607], [3.620731, 8.329228, 10.893298], [4.861274, 6.611001, 9.65416], [3.625704, 2.590249, 9.91365], [3.63113, 8.419559, 8.49064], [2.39387, 4.387206, 8.742059], [3.630144, 2.670389, 7.499694], [3.625381, 6.200684, 7.522223], [4.845997, 4.459131, 6.325625], [4.832978, 8.055138, 6.325046], [3.619241, 6.1783, 5.07159], [3.63153, 2.671822, 5.153568], [4.877734, 6.64587, 14.47576], [-0.066932, 10.188148, 14.245197], [-1.302486, 8.491561, 15.609999], [4.875351, 4.395352, 15.417104], [-0.06688, 10.30561, 16.715001], [-1.302508, 6.214583, 16.554863], [4.876315, 4.54388, 17.857779], [4.875312, 8.036946, 17.668731], [-0.089025, 2.96075, 0.663317], [-0.086978, 6.440538, 0.475256], [6.088378, 4.780249, 1.77614], [4.855591, 0.693566, 1.624742], [-0.086583, 6.574584, 2.893295], [6.077665, 2.513997, 2.722303], [4.857539, 0.822038, 4.117732], [-0.09017, 4.308131, 3.856343], [1.173318, 8.349267, 13.218288], [6.109662, 4.821721, 13.295896], [4.86978, 2.959083, 12.074543], [4.868385, 6.542814, 12.064687], [6.099802, 4.803347, 10.858371], [-1.323449, 8.326594, 10.894124], [-0.081667, 6.616147, 9.652987], [6.098088, 2.591219, 9.914395], [-1.317792, 8.416509, 8.476132], [4.862474, 4.382117, 8.736181], [6.099012, 2.680407, 7.497164], [6.088264, 6.192785, 7.54469], [-0.088445, 4.455745, 6.319333], [-0.081171, 8.083428, 6.372445], [6.014182, 6.105796, 5.075905], [6.072731, 2.676868, 5.154374], [-0.085542, 7.311018, 4.637942]]}}, {"cell": "(10-13) twin boundary with one N", "site": "interstitial, with like sites only 2.47 Å apart, 6 neighbours at 1.85–1.91 Å and the next at 3.09", "energy_from_the_grain_eV": 0.022, "dft_version": "0.2.0", "k_mesh": [5, 4, 2], "energy_eV": -493008.1945799398, "stress_GPa": [[-0.5541, -0.0133, 0.0148], [-0.0133, -1.5396, 0.6397], [0.0148, 0.6397, -2.8634]], "total_site_moment_bohr_magnetons": 181.28, "start_made_by": "relaxation in the learned potential PET-OMat", "start_angstrom": {"symbols": ["Co", "Co", "Co", "Co", "Co", "Co", "Co", "Co", "Co", "Co", "Co", "Co", "Co", "Co", "Co", "Co", "Co", "Co", "Co", "Co", "Co", "Co", "Co", "Co", "Co", "Co", "Co", "Co", "Co", "Co", "Co", "Co", "Co", "Co", "Co", "Co", "Co", "Co", "Co", "Co", "Co", "Co", "Co", "Co", "Co", "Co", "Co", "Co", "Co", "Co", "Co", "Co", "Co", "Co", "Co", "Co", "Co", "Co", "Co", "Co", "Co", "Co", "Co", "Co", "Co", "Co", "Co", "Co", "Co", "Co", "Co", "Co", "Co", "Co", "Co", "Co", "Co", "Co", "Co", "Co", "Co", "Co", "Co", "Co", "Co", "Co", "Co", "Co", "Co", "Co", "Co", "Co", "Co", "Co", "Co", "Co", "N"], "cell": [[7.4136, 0.0, 0.0], [-1.2356, 7.573413, 0.0], [-1.215007, 3.408036, 18.323157]], "positions": [[-0.073816, 6.656482, 14.496124], [2.409862, 10.173667, 14.282767], [1.16544, 8.497256, 15.633573], [-0.078732, 4.400587, 15.452498], [2.405522, 10.309698, 16.744433], [1.165262, 6.218493, 16.573567], [-0.068115, 4.548708, 17.887227], [-0.068586, 8.039749, 17.690957], [2.383609, 2.961773, 0.686463], [2.383173, 6.449925, 0.496953], [1.148101, 4.779682, 1.803936], [-0.087727, 0.687544, 1.640029], [2.38457, 6.597158, 2.939454], [1.148783, 2.499627, 2.741851], [-0.086824, 0.804396, 4.110216], [2.383223, 4.345449, 3.873858], [3.644092, 8.363308, 13.220525], [1.100584, 4.836974, 13.373616], [-0.101022, 2.945736, 12.067074], [-0.103492, 6.581607, 12.059146], [1.095904, 4.816437, 10.775111], [1.153365, 8.320815, 10.867684], [2.394848, 6.634115, 9.602407], [1.14956, 2.574117, 9.858068], [1.156324, 8.40716, 8.44214], [-0.085514, 4.381613, 8.688136], [1.158976, 2.668953, 7.457115], [1.154356, 6.186408, 7.498128], [2.389108, 4.450685, 6.287102], [2.389377, 8.03112, 6.280983], [1.150346, 6.168363, 5.053812], [1.145468, 2.639983, 5.135236], [2.40633, 6.673578, 14.518187], [4.874631, 10.204493, 14.262477], [3.643828, 8.500673, 15.628681], [2.402914, 4.39912, 15.45565], [4.874956, 10.306739, 16.744765], [3.64247, 6.219924, 16.574037], [2.404826, 4.550837, 17.884307], [2.404327, 8.037514, 17.688676], [4.855192, 2.961031, 0.687342], [4.854319, 6.449659, 0.498136], [3.619082, 4.779416, 1.802997], [2.38405, 0.687214, 1.63908], [4.855687, 6.596849, 2.93959], [3.619559, 2.499509, 2.741928], [2.384455, 0.804051, 4.110043], [4.854119, 4.344402, 3.874223], [-1.30161, 8.367456, 13.223005], [3.701949, 4.831296, 13.37232], [2.394106, 2.855922, 12.062135], [2.399777, 6.621628, 12.059488], [3.697276, 4.810618, 10.773906], [3.630489, 8.331993, 10.870862], [4.868136, 6.619422, 9.627741], [3.638881, 2.567042, 9.858809], [3.633826, 8.408715, 8.445675], [2.396015, 4.380568, 8.683932], [3.634499, 2.667668, 7.457991], [3.630649, 6.187549, 7.49755], [4.860439, 4.448937, 6.284829], [4.860162, 8.032206, 6.27777], [3.621791, 6.16794, 5.053253], [3.615322, 2.639163, 5.136155], [4.879489, 6.65869, 14.492507], [-0.076092, 10.179867, 14.285498], [-1.305785, 8.504278, 15.629395], [4.883114, 4.401042, 15.451426], [-0.06954, 10.310922, 16.746094], [-1.303618, 6.224636, 16.575743], [4.876652, 4.548804, 17.887022], [4.874828, 8.038634, 17.692735], [-0.087462, 2.961408, 0.688168], [-0.088913, 6.449979, 0.499037], [6.090337, 4.779047, 1.804727], [4.854913, 0.686952, 1.639467], [-0.086478, 6.597162, 2.939802], [6.090737, 2.499367, 2.743042], [4.85521, 0.804204, 4.110152], [-0.088303, 4.344627, 3.87422], [1.167162, 8.349332, 13.226866], [6.107969, 4.835454, 13.303244], [4.896897, 2.942466, 12.067306], [4.898271, 6.578612, 12.058878], [6.102485, 4.817657, 10.839528], [-1.316721, 8.337232, 10.870143], [-0.08413, 6.6187, 9.625073], [6.101348, 2.600885, 9.883677], [-1.314904, 8.411807, 8.446342], [4.876747, 4.38141, 8.687518], [6.104022, 2.665864, 7.461366], [6.099122, 6.191161, 7.497037], [-0.083134, 4.448529, 6.285019], [-0.082867, 8.033442, 6.279497], [6.09285, 6.168132, 5.052975], [6.087167, 2.638669, 5.138621], [2.398167, 4.729427, 12.068912]]}, "relaxed_by_dft_angstrom": {"symbols": ["Co", "Co", "Co", "Co", "Co", "Co", "Co", "Co", "Co", "Co", "Co", "Co", "Co", "Co", "Co", "Co", "Co", "Co", "Co", "Co", "Co", "Co", "Co", "Co", "Co", "Co", "Co", "Co", "Co", "Co", "Co", "Co", "Co", "Co", "Co", "Co", "Co", "Co", "Co", "Co", "Co", "Co", "Co", "Co", "Co", "Co", "Co", "Co", "Co", "Co", "Co", "Co", "Co", "Co", "Co", "Co", "Co", "Co", "Co", "Co", "Co", "Co", "Co", "Co", "Co", "Co", "Co", "Co", "Co", "Co", "Co", "Co", "Co", "Co", "Co", "Co", "Co", "Co", "Co", "Co", "Co", "Co", "Co", "Co", "Co", "Co", "Co", "Co", "Co", "Co", "Co", "Co", "Co", "Co", "Co", "Co", "N"], "cell": [[7.4136, 0.0, 0.0], [-1.2356, 7.573413, 0.0], [-1.215007, 3.408036, 18.323157]], "positions": [[-0.086148, 6.655288, 14.507458], [2.408189, 10.163565, 14.274615], [1.164381, 8.497929, 15.634891], [-0.077832, 4.402609, 15.447144], [2.405943, 10.30803, 16.739676], [1.163294, 6.217917, 16.573686], [-0.068619, 4.550069, 17.887742], [-0.069286, 8.040328, 17.691642], [2.383671, 2.964921, 0.684323], [2.382184, 6.453977, 0.494154], [1.148332, 4.783269, 1.801154], [-0.088728, 0.690139, 1.644791], [2.384637, 6.601656, 2.938035], [1.148821, 2.504749, 2.7443], [-0.087547, 0.811726, 4.109365], [2.382042, 4.355154, 3.874009], [3.645095, 8.353028, 13.22106], [1.093858, 4.824731, 13.384026], [-0.113562, 2.93122, 12.066994], [-0.097587, 6.558132, 12.058762], [1.091141, 4.800307, 10.76503], [1.153975, 8.300033, 10.861454], [2.397151, 6.641869, 9.597818], [1.150723, 2.566843, 9.861897], [1.158918, 8.411155, 8.441153], [-0.081288, 4.39133, 8.695196], [1.162696, 2.673476, 7.458833], [1.154686, 6.197124, 7.494794], [2.390093, 4.458661, 6.284534], [2.389338, 8.044086, 6.282422], [1.149196, 6.179994, 5.058458], [1.143727, 2.650317, 5.132663], [2.405676, 6.681944, 14.526043], [4.87474, 10.187782, 14.270711], [3.642441, 8.501325, 15.62903], [2.401706, 4.401108, 15.451432], [4.874051, 10.30823, 16.742941], [3.642092, 6.220119, 16.575347], [2.404684, 4.550436, 17.884956], [2.403017, 8.037968, 17.690136], [4.854848, 2.964596, 0.685815], [4.853061, 6.451488, 0.500428], [3.618316, 4.783689, 1.801121], [2.382579, 0.69045, 1.641325], [4.855996, 6.601494, 2.937415], [3.619072, 2.504385, 2.743924], [2.383671, 0.810516, 4.107999], [4.851416, 4.352781, 3.874616], [-1.302224, 8.353865, 13.219884], [3.706733, 4.817362, 13.382477], [2.392777, 2.82928, 12.060739], [2.404633, 6.59745, 12.058322], [3.705252, 4.792318, 10.765609], [3.634108, 8.32409, 10.866751], [4.878275, 6.622433, 9.61952], [3.63838, 2.56016, 9.865066], [3.63636, 8.414035, 8.445252], [2.396907, 4.390755, 8.683081], [3.639131, 2.671367, 7.461229], [3.633492, 6.199986, 7.494248], [4.861418, 4.456088, 6.286013], [4.861562, 8.04591, 6.279456], [3.620911, 6.180403, 5.058658], [3.613283, 2.649763, 5.133771], [4.887485, 6.658366, 14.502238], [-0.075619, 10.1697, 14.27838], [-1.306604, 8.504609, 15.629478], [4.880878, 4.403422, 15.446501], [-0.070523, 10.311285, 16.743036], [-1.305392, 6.219943, 16.583697], [4.875467, 4.548863, 17.887864], [4.874393, 8.041456, 17.694631], [-0.088628, 2.963635, 0.688578], [-0.089166, 6.452841, 0.501519], [6.089795, 4.783141, 1.802933], [4.854319, 0.690063, 1.641772], [-0.087468, 6.601618, 2.936704], [6.090059, 2.50448, 2.745911], [4.8547, 0.811622, 4.109287], [-0.087749, 4.353031, 3.874503], [1.165231, 8.323805, 13.231369], [6.105899, 4.816855, 13.307309], [4.908819, 2.925913, 12.067117], [4.8913, 6.559772, 12.059196], [6.103186, 4.801332, 10.834626], [-1.314479, 8.325724, 10.869864], [-0.091744, 6.619467, 9.614059], [6.102873, 2.588253, 9.875742], [-1.312107, 8.41805, 8.445388], [4.87678, 4.391806, 8.695512], [6.106858, 2.673195, 7.460823], [6.100015, 6.199736, 7.488989], [-0.083291, 4.456078, 6.28581], [-0.082583, 8.043963, 6.281139], [6.091429, 6.178906, 5.057434], [6.085187, 2.650817, 5.136403], [2.398836, 4.740162, 12.07356]]}}, {"cell": "clean Σ7(0001) twist boundary", "dft_version": "0.2.0", "k_mesh": [5, 5, 2], "energy_eV": -431046.17620130535, "stress_GPa": [[-1.3442, -0.006, 0.0108], [-0.006, -1.329, -0.0313], [0.0108, -0.0313, -3.2466]], "total_site_moment_bohr_magnetons": 160.09, "start_made_by": "relaxation in the learned potential PET-OMat", "start_angstrom": {"symbols": ["Co", "Co", "Co", "Co", "Co", "Co", "Co", "Co", "Co", "Co", "Co", "Co", "Co", "Co", "Co", "Co", "Co", "Co", "Co", "Co", "Co", "Co", "Co", "Co", "Co", "Co", "Co", "Co", "Co", "Co", "Co", "Co", "Co", "Co", "Co", "Co", "Co", "Co", "Co", "Co", "Co", "Co", "Co", "Co", "Co", "Co", "Co", "Co", "Co", "Co", "Co", "Co", "Co", "Co", "Co", "Co", "Co", "Co", "Co", "Co", "Co", "Co", "Co", "Co", "Co", "Co", "Co", "Co", "Co", "Co", "Co", "Co", "Co", "Co", "Co", "Co", "Co", "Co", "Co", "Co", "Co", "Co", "Co", "Co"], "cell": [[6.178, 2.140122, 0.0], [1.2356, 6.420366, 0.0], [1.2356, -3.56687, 24.167073]], "positions": [[3.109958, 3.232717, 21.205928], [8.099019, 4.728176, 19.216501], [3.102737, -1.06841, 21.168282], [1.842533, -1.735277, 19.167559], [4.30839, 1.082923, 21.205928], [3.066512, 0.329176, 19.167559], [5.570951, 3.195693, 21.205928], [4.329766, 2.503778, 19.193029], [5.565366, -1.063092, 21.180393], [5.607125, 4.547676, 19.216501], [6.792076, 1.072266, 21.168282], [5.461155, 0.375604, 19.216501], [8.036886, 3.227232, 21.168282], [6.844653, 2.497068, 19.167559], [0.62075, 0.366037, 1.018913], [8.038783, 4.641519, 23.182431], [1.853599, 2.504658, 1.017459], [1.856845, -1.771724, 23.183884], [3.093213, 4.64079, 1.018913], [3.09092, 0.359794, 23.183884], [4.332936, 6.784751, 1.018913], [4.329766, 2.503778, 23.198662], [4.329766, 2.503778, 1.002681], [4.326596, -1.777195, 23.182431], [5.568612, 4.647761, 1.017459], [5.56632, 0.366766, 23.182431], [6.802687, 6.77928, 1.017459], [6.805933, 2.502897, 23.183884], [0.560513, 0.27938, 4.984842], [5.549575, 1.774838, 2.995415], [1.814879, 2.510487, 5.033784], [0.622646, 1.780323, 3.033061], [3.198378, 4.631952, 4.984842], [1.867456, 3.935289, 3.033061], [3.052408, 0.459879, 4.984842], [3.094166, 6.070648, 3.02095], [4.329766, 2.503778, 5.008314], [3.088582, 1.811862, 2.995415], [5.593021, 4.678379, 5.033784], [4.351142, 3.924633, 2.995415], [6.816999, 6.742833, 5.033784], [5.556796, 6.075965, 3.033061], [1.35106, -1.677017, 15.078952], [6.196111, 0.234161, 17.068379], [4.862754, 3.838095, 15.116598], [3.460077, 3.582513, 17.117321], [7.140845, 2.893567, 15.078952], [5.698824, 2.717583, 17.117321], [3.261794, -0.125582, 15.078952], [1.858566, -0.349718, 17.091851], [6.800966, 5.357274, 15.104486], [4.126539, -1.165478, 17.068379], [2.90772, 2.2982, 15.116598], [7.609048, 4.162406, 17.068379], [5.218825, 1.375039, 15.116598], [3.830398, 1.211237, 17.117321], [2.564355, 4.742569, 11.098894], [6.095178, 0.264987, 13.102449], [4.855951, 3.824851, 11.100347], [3.448776, 3.620003, 13.100996], [7.151322, 2.913273, 11.098894], [5.736941, 2.708625, 13.100996], [3.273622, -0.144509, 11.098894], [1.858566, -0.349718, 13.086218], [6.800966, 5.357274, 11.115126], [5.38591, 5.152064, 13.102449], [2.922591, 2.298931, 11.100347], [1.508211, 2.094282, 13.102449], [5.210756, 1.387552, 11.100347], [3.803581, 1.182705, 13.100996], [2.463421, 4.773394, 7.132964], [7.308473, 6.684573, 9.122391], [4.829134, 3.796319, 7.084023], [3.440708, 3.632517, 9.084745], [1.050484, 0.84515, 7.132964], [5.751812, 2.709356, 9.084745], [4.532993, 6.173033, 7.132964], [1.858566, -0.349718, 9.096857], [6.800966, 5.357274, 7.109492], [5.397738, 5.133138, 9.122391], [2.960709, 2.289972, 7.084023], [1.518688, 2.113989, 9.122391], [5.199456, 1.425042, 7.084023], [3.796779, 1.169461, 9.084745]]}, "relaxed_by_dft_angstrom": {"symbols": ["Co", "Co", "Co", "Co", "Co", "Co", "Co", "Co", "Co", "Co", "Co", "Co", "Co", "Co", "Co", "Co", "Co", "Co", "Co", "Co", "Co", "Co", "Co", "Co", "Co", "Co", "Co", "Co", "Co", "Co", "Co", "Co", "Co", "Co", "Co", "Co", "Co", "Co", "Co", "Co", "Co", "Co", "Co", "Co", "Co", "Co", "Co", "Co", "Co", "Co", "Co", "Co", "Co", "Co", "Co", "Co", "Co", "Co", "Co", "Co", "Co", "Co", "Co", "Co", "Co", "Co", "Co", "Co", "Co", "Co", "Co", "Co", "Co", "Co", "Co", "Co", "Co", "Co", "Co", "Co", "Co", "Co", "Co", "Co"], "cell": [[6.178, 2.140122, 0.0], [1.2356, 6.420366, 0.0], [1.2356, -3.56687, 24.167073]], "positions": [[3.113488, 3.237392, 21.178122], [8.104955, 4.732617, 19.207993], [3.109112, -1.064983, 21.14821], [1.845696, -1.74068, 19.164713], [4.302576, 1.083643, 21.178122], [3.06961, 0.334617, 19.164713], [5.573234, 3.190298, 21.178122], [4.329766, 2.503778, 19.206269], [5.565366, -1.063092, 21.175832], [5.608003, 4.540315, 19.207993], [6.791856, 1.065032, 21.14821], [5.454341, 0.378523, 19.207993], [8.030731, 3.231041, 21.14821], [6.838393, 2.497031, 19.164713], [0.619379, 0.366729, 1.002921], [8.040153, 4.640826, 23.198422], [1.853692, 2.502887, 0.995248], [1.855358, -1.77269, 23.206095], [3.093298, 4.639257, 1.002921], [3.0925, 0.358989, 23.206095], [4.334221, 6.785591, 1.002921], [4.329766, 2.503778, 23.218346], [4.329766, 2.503778, 0.982997], [4.325311, -1.778036, 23.198422], [5.567032, 4.648567, 0.995248], [5.566234, 0.368299, 23.198422], [6.804175, 6.780246, 0.995248], [6.805841, 2.504668, 23.206095], [0.554578, 0.274939, 4.99335], [5.546044, 1.770163, 3.023222], [1.821139, 2.510525, 5.03663], [0.628802, 1.776515, 3.053133], [3.205192, 4.629032, 4.99335], [1.867677, 3.942524, 3.053133], [3.051529, 0.467241, 4.99335], [3.094166, 6.070648, 3.025511], [4.329766, 2.503778, 4.995074], [3.086298, 1.817257, 3.023222], [5.589923, 4.672939, 5.03663], [4.356956, 3.923913, 3.023222], [6.813837, 6.748235, 5.03663], [5.55042, 6.072539, 3.053133], [1.356725, -1.678507, 15.106758], [6.203522, 0.234343, 17.076887], [4.869883, 3.839346, 15.13667], [3.459219, 3.588715, 17.120167], [7.136722, 2.889405, 15.106758], [5.704623, 2.715225, 17.120167], [3.260251, -0.119931, 15.106758], [1.858566, -0.349718, 17.078611], [6.800966, 5.357274, 15.109048], [4.122676, -1.15915, 17.076887], [2.903072, 2.303748, 15.13667], [7.6055, 4.155896, 17.076887], [5.216344, 1.368239, 15.13667], [3.825457, 1.207394, 17.120167], [2.563706, 4.741177, 11.114885], [6.095826, 0.266379, 13.086458], [4.854928, 3.8263, 11.122559], [3.44701, 3.619842, 13.078785], [7.15044, 2.914531, 11.114885], [5.737685, 2.710235, 13.078785], [3.275152, -0.144374, 11.114885], [1.858566, -0.349718, 13.066533], [6.800966, 5.357274, 11.13481], [5.384381, 5.15193, 13.086458], [2.921848, 2.29732, 11.122559], [1.509092, 2.093025, 13.086458], [5.212523, 1.387713, 11.122559], [3.804604, 1.181256, 13.078785], [2.45601, 4.773212, 7.124457], [7.302807, 6.686062, 9.094585], [4.834076, 3.800162, 7.081176], [3.443188, 3.639317, 9.064674], [1.054032, 0.851659, 7.124457], [5.756461, 2.703808, 9.064674], [4.536856, 6.166706, 7.124457], [1.858566, -0.349718, 9.092295], [6.800966, 5.357274, 7.122733], [5.399281, 5.127486, 9.094585], [2.95491, 2.292331, 7.081176], [1.52281, 2.118151, 9.094585], [5.200313, 1.418841, 7.081176], [3.78965, 1.168209, 9.064674]]}}, {"cell": "Σ7(0001) twist boundary with one N", "site": "interstitial, with the grains slid, 6 neighbours at 1.89 Å and the next at 3.06", "energy_from_the_grain_eV": -0.085, "dft_version": "0.2.0", "k_mesh": [5, 5, 2], "energy_eV": -431430.3740611482, "stress_GPa": [[-2.6045, -0.0011, 0.0055], [-0.0011, -2.6062, -0.0245], [0.0055, -0.0245, -4.9352]], "total_site_moment_bohr_magnetons": 158.51, "start_made_by": "relaxation in the learned potential PET-OMat", "start_angstrom": {"symbols": ["Co", "Co", "Co", "Co", "Co", "Co", "Co", "Co", "Co", "Co", "Co", "Co", "Co", "Co", "Co", "Co", "Co", "Co", "Co", "Co", "Co", "Co", "Co", "Co", "Co", "Co", "Co", "Co", "Co", "Co", "Co", "Co", "Co", "Co", "Co", "Co", "Co", "Co", "Co", "Co", "Co", "Co", "Co", "Co", "Co", "Co", "Co", "Co", "Co", "Co", "Co", "Co", "Co", "Co", "Co", "Co", "Co", "Co", "Co", "Co", "Co", "Co", "Co", "Co", "Co", "Co", "Co", "Co", "Co", "Co", "Co", "Co", "Co", "Co", "Co", "Co", "Co", "Co", "Co", "Co", "Co", "Co", "Co", "Co", "N"], "cell": [[6.178, 2.140122, 0.0], [1.2356, 6.420366, 0.0], [1.2356, -3.56687, 24.167073]], "positions": [[3.447648, 2.932661, 21.129789], [8.436287, 4.341657, 19.156002], [3.466461, -1.343597, 21.176435], [2.275166, -1.995634, 19.209491], [4.682485, 0.772578, 21.129789], [3.430898, 0.11122, 19.161666], [5.895513, 2.918366, 21.168701], [4.651209, 2.169404, 19.177751], [5.920448, -1.384709, 21.191949], [5.915866, 4.336892, 19.182], [7.150367, 0.770148, 21.148651], [5.950642, -0.031275, 19.203827], [8.370789, 2.91636, 21.137523], [7.038043, 2.216413, 19.209491], [0.973998, 0.06047, 0.976415], [8.392919, 4.342015, 23.182129], [2.200137, 2.205678, 0.9698], [2.207363, -2.079626, 23.185953], [3.438818, 4.342427, 0.976415], [3.444024, 0.06862, 23.188348], [4.681872, 6.476505, 0.976019], [4.675368, 2.200261, 23.185821], [4.686331, 2.209526, 0.972327], [4.678102, -2.076953, 23.200098], [5.913407, 4.345059, 0.960681], [5.912364, 0.066244, 23.179734], [7.154348, 6.489866, 0.970196], [7.15237, 2.207748, 23.185953], [0.957197, 0.012624, 5.02924], [5.906998, 1.484764, 3.028714], [2.134529, 2.172416, 4.915767], [0.954138, 1.466184, 2.994489], [3.414676, 4.372995, 5.02924], [2.211779, 3.634914, 3.020979], [3.510369, 0.018037, 4.921432], [3.444874, 5.775522, 3.005465], [4.691845, 2.289223, 4.899683], [3.441504, 1.496153, 2.983008], [5.911892, 4.33881, 5.004115], [4.679522, 3.661851, 3.002224], [7.192804, 6.505061, 5.023575], [5.938896, 5.756647, 2.994489], [0.978253, -1.364227, 15.145217], [5.718506, 0.677174, 17.082307], [4.499678, 4.13986, 15.148612], [3.014021, 3.867389, 17.076642], [6.80018, 3.211044, 15.156345], [5.42159, 3.049903, 17.124467], [2.935225, 0.169305, 15.117433], [1.605393, -0.065906, 17.060558], [6.448114, 5.678946, 15.133098], [3.806229, -0.991473, 17.130132], [2.543342, 2.598949, 15.1097], [7.27993, 4.55142, 17.130132], [4.844121, 1.708418, 15.1097], [3.438841, 1.486917, 17.098469], [2.207538, 5.056236, 11.15216], [5.737561, 0.572834, 13.106401], [4.506436, 4.139733, 11.148866], [3.09161, 3.93616, 13.100181], [6.796245, 3.22954, 11.142645], [5.389445, 3.025556, 13.097785], [2.911427, 0.158412, 11.143041], [1.501074, -0.03549, 13.102708], [6.440377, 5.666194, 11.146338], [5.033183, 5.46005, 13.104005], [2.556027, 2.61775, 11.149262], [1.144431, 2.40725, 13.104005], [4.86646, 1.694796, 11.149262], [3.444809, 1.48931, 13.079816], [2.200775, 5.057447, 7.10928], [6.983549, 6.967003, 9.116838], [4.552931, 4.160338, 7.095485], [3.110276, 3.970732, 9.124572], [0.58664, 1.12066, 7.089821], [5.385776, 3.012146, 9.098082], [4.071268, 6.555472, 7.197628], [1.469952, -0.036807, 9.140085], [6.435887, 5.621991, 7.11157], [5.034627, 5.464218, 9.090348], [2.57543, 2.697774, 7.203292], [1.156874, 2.409237, 9.090348], [4.919181, 1.629224, 7.203292], [3.436657, 1.489506, 9.143788], [3.443787, 1.490758, 6.05953]]}, "relaxed_by_dft_angstrom": {"symbols": ["Co", "Co", "Co", "Co", "Co", "Co", "Co", "Co", "Co", "Co", "Co", "Co", "Co", "Co", "Co", "Co", "Co", "Co", "Co", "Co", "Co", "Co", "Co", "Co", "Co", "Co", "Co", "Co", "Co", "Co", "Co", "Co", "Co", "Co", "Co", "Co", "Co", "Co", "Co", "Co", "Co", "Co", "Co", "Co", "Co", "Co", "Co", "Co", "Co", "Co", "Co", "Co", "Co", "Co", "Co", "Co", "Co", "Co", "Co", "Co", "Co", "Co", "Co", "Co", "Co", "Co", "Co", "Co", "Co", "Co", "Co", "Co", "Co", "Co", "Co", "Co", "Co", "Co", "Co", "Co", "Co", "Co", "Co", "Co", "N"], "cell": [[6.178, 2.140122, 0.0], [1.2356, 6.420366, 0.0], [1.2356, -3.56687, 24.167073]], "positions": [[3.437127, 2.931974, 21.136993], [8.425021, 4.33664, 19.159326], [3.462962, -1.342958, 21.172289], [2.27894, -1.981848, 19.202066], [4.694672, 0.776121, 21.137056], [3.431544, 0.101723, 19.159659], [5.888102, 2.924944, 21.171743], [4.653162, 2.174852, 19.158948], [5.921804, -1.388851, 21.172895], [5.914629, 4.344378, 19.201914], [7.150493, 0.777564, 21.162315], [5.960806, -0.044017, 19.201896], [8.376788, 2.905198, 21.136555], [7.034149, 2.219063, 19.201641], [0.977394, 0.064293, 0.965943], [8.390972, 4.343104, 23.177783], [2.197768, 2.211695, 0.980763], [2.210987, -2.079542, 23.170547], [3.44072, 4.339752, 0.966228], [3.441857, 0.069169, 23.177907], [4.677698, 6.472061, 0.98062], [4.675417, 2.200462, 23.177732], [4.690475, 2.209264, 0.980719], [4.678764, -2.076078, 23.20349], [5.914703, 4.344342, 0.949437], [5.910031, 0.063337, 23.170827], [7.14753, 6.488945, 0.966028], [7.151538, 2.208789, 23.170772], [0.968993, 0.025475, 5.02638], [5.909808, 1.481768, 3.007068], [2.123637, 2.185966, 4.898274], [0.941172, 1.460161, 2.988392], [3.412405, 4.36601, 5.026289], [2.217829, 3.630629, 3.007492], [3.501135, -0.000416, 4.898108], [3.438369, 5.77955, 3.007176], [4.706303, 2.285876, 4.897649], [3.443427, 1.490501, 2.959221], [5.914813, 4.343971, 4.989691], [4.668318, 3.672935, 2.988249], [7.185356, 6.500294, 5.026394], [5.956549, 5.758934, 2.988494], [0.972672, -1.362873, 15.123442], [5.70759, 0.686903, 17.084118], [4.487978, 4.14459, 15.149464], [3.007811, 3.853046, 17.084461], [6.801295, 3.208097, 15.148877], [5.410726, 3.049439, 17.126324], [2.941633, 0.162529, 15.114221], [1.615462, -0.067913, 17.08366], [6.456034, 5.679613, 15.149044], [3.809921, -0.99236, 17.127046], [2.544842, 2.589794, 15.114239], [7.288079, 4.554479, 17.126875], [4.845019, 1.719548, 15.114222], [3.443353, 1.490243, 17.08439], [2.208585, 5.057487, 11.169676], [5.734501, 0.571533, 13.115567], [4.504092, 4.135249, 11.153127], [3.094962, 3.933723, 13.115451], [6.801995, 3.226477, 11.153085], [5.388943, 3.023362, 13.108243], [2.91171, 0.153954, 11.138799], [1.502791, -0.033319, 13.115602], [6.440198, 5.670929, 11.153152], [5.034514, 5.460329, 13.108615], [2.552896, 2.620635, 11.138442], [1.14449, 2.408587, 13.108297], [4.868339, 1.697572, 11.138513], [3.444104, 1.490747, 13.082884], [2.208524, 5.057612, 7.129812], [6.992071, 6.954286, 9.130628], [4.540345, 4.149379, 7.093205], [3.116806, 3.9715, 9.130716], [0.593735, 1.111487, 7.092641], [5.376628, 3.023186, 9.111513], [4.072886, 6.548042, 7.220468], [1.459504, -0.033341, 9.131084], [6.433677, 5.632389, 7.092851], [5.040597, 5.47158, 9.111758], [2.566957, 2.698006, 7.220415], [1.150889, 2.398018, 9.111737], [4.928096, 1.647167, 7.220502], [3.444085, 1.490703, 9.159222], [3.444421, 1.490828, 6.059262]]}}, {"cell": "Σ7(0001) twist boundary with one N", "site": "interstitial, with like sites only 2.49 Å apart, 6 neighbours at 1.84–1.88 Å and the next at 3.01", "energy_from_the_grain_eV": 0.154, "dft_version": "0.2.0", "k_mesh": [5, 5, 2], "energy_eV": -431430.1477422729, "stress_GPa": [[-3.2884, 0.043, 0.5541], [0.043, -3.172, -0.0652], [0.5541, -0.0652, -4.3975]], "total_site_moment_bohr_magnetons": 158.41, "start_made_by": "relaxation in the learned potential PET-OMat", "start_angstrom": {"symbols": ["Co", "Co", "Co", "Co", "Co", "Co", "Co", "Co", "Co", "Co", "Co", "Co", "Co", "Co", "Co", "Co", "Co", "Co", "Co", "Co", "Co", "Co", "Co", "Co", "Co", "Co", "Co", "Co", "Co", "Co", "Co", "Co", "Co", "Co", "Co", "Co", "Co", "Co", "Co", "Co", "Co", "Co", "Co", "Co", "Co", "Co", "Co", "Co", "Co", "Co", "Co", "Co", "Co", "Co", "Co", "Co", "Co", "Co", "Co", "Co", "Co", "Co", "Co", "Co", "Co", "Co", "Co", "Co", "Co", "Co", "Co", "Co", "Co", "Co", "Co", "Co", "Co", "Co", "Co", "Co", "Co", "Co", "Co", "Co", "N"], "cell": [[6.178, 2.140122, 0.0], [1.2356, 6.420366, 0.0], [1.2356, -3.56687, 24.167073]], "positions": [[3.053888, 3.229059, 21.190523], [8.035024, 4.768404, 19.115426], [3.004632, -1.062878, 21.183368], [1.746099, -1.757072, 19.188412], [4.237474, 1.072124, 21.200592], [3.029651, 0.327006, 19.15023], [5.457819, 3.145233, 21.22504], [4.231147, 2.458565, 19.196092], [5.469195, -1.015326, 21.226068], [5.356345, 4.557434, 19.131818], [6.714655, 1.031116, 21.184403], [5.378107, 0.383799, 19.191444], [8.023318, 3.18725, 21.211137], [6.767429, 2.403294, 19.097325], [0.56389, 0.351117, 1.027439], [7.978767, 4.633341, 23.23431], [1.79903, 2.484589, 1.021852], [1.790069, -1.790971, 23.232691], [3.039303, 4.623458, 1.034503], [3.038319, 0.339814, 23.245511], [4.276852, 6.766979, 1.028453], [4.257031, 2.484027, 23.249327], [4.274534, 2.487834, 1.008665], [4.251769, -1.79413, 23.237802], [5.51551, 4.632417, 1.019931], [5.50051, 0.360991, 23.235309], [6.751676, 6.764623, 1.019909], [6.743778, 2.483273, 23.24539], [0.515772, 0.263862, 5.018355], [5.504379, 1.750373, 3.042656], [1.797846, 2.486806, 5.05011], [0.585735, 1.757652, 3.075451], [3.166258, 4.59433, 4.993478], [1.818537, 3.921647, 3.073364], [2.995835, 0.442182, 5.006485], [3.044837, 6.050903, 3.046096], [4.30636, 2.483465, 5.005838], [3.044785, 1.798616, 3.043809], [5.562285, 4.668187, 5.03889], [4.315826, 3.904983, 3.040242], [6.771432, 6.731779, 5.054278], [5.502511, 6.058312, 3.068053], [1.460574, -1.680497, 15.10042], [6.303063, 0.240365, 17.099341], [4.973705, 3.850606, 15.099304], [3.580603, 3.615538, 17.135564], [7.242123, 2.882521, 15.072088], [5.793446, 2.717196, 17.045434], [3.360697, -0.118889, 15.088153], [1.966395, -0.36555, 17.072605], [6.924627, 5.362955, 15.065516], [4.287001, -1.154161, 17.00786], [3.035805, 2.313373, 15.107081], [7.773016, 4.14502, 16.975158], [5.324349, 1.360468, 15.11703], [3.927587, 1.188601, 17.104027], [2.654473, 4.748137, 11.100871], [6.198773, 0.274881, 13.0644], [4.945625, 3.831928, 11.112072], [3.542636, 3.62722, 13.057169], [7.241688, 2.919258, 11.105868], [5.833542, 2.713937, 13.060207], [3.36644, -0.137607, 11.102413], [1.95985, -0.350947, 13.048393], [6.892162, 5.362438, 11.123791], [5.485833, 5.158548, 13.065836], [3.012478, 2.302998, 11.110821], [1.611714, 2.094122, 13.065872], [5.302361, 1.393748, 11.110539], [3.904968, 1.18307, 13.059807], [2.527853, 4.791817, 7.138556], [7.380832, 6.690937, 9.091338], [4.899827, 3.798301, 7.087183], [3.521682, 3.645554, 9.062044], [1.131955, 0.851728, 7.119142], [5.840617, 2.712577, 9.064253], [4.627974, 6.187007, 7.124018], [1.943636, -0.340383, 9.088214], [6.864916, 5.362011, 7.126876], [5.476046, 5.132635, 9.090396], [3.008021, 2.305914, 7.078359], [1.600413, 2.12394, 9.089773], [5.273136, 1.433225, 7.092367], [3.86893, 1.180374, 9.058937], [0.567503, 1.772606, 20.125609]]}, "relaxed_by_dft_angstrom": {"symbols": ["Co", "Co", "Co", "Co", "Co", "Co", "Co", "Co", "Co", "Co", "Co", "Co", "Co", "Co", "Co", "Co", "Co", "Co", "Co", "Co", "Co", "Co", "Co", "Co", "Co", "Co", "Co", "Co", "Co", "Co", "Co", "Co", "Co", "Co", "Co", "Co", "Co", "Co", "Co", "Co", "Co", "Co", "Co", "Co", "Co", "Co", "Co", "Co", "Co", "Co", "Co", "Co", "Co", "Co", "Co", "Co", "Co", "Co", "Co", "Co", "Co", "Co", "Co", "Co", "Co", "Co", "Co", "Co", "Co", "Co", "Co", "Co", "Co", "Co", "Co", "Co", "Co", "Co", "Co", "Co", "Co", "Co", "Co", "Co", "N"], "cell": [[6.178, 2.140122, 0.0], [1.2356, 6.420366, 0.0], [1.2356, -3.56687, 24.167073]], "positions": [[3.040938, 3.219772, 21.215205], [8.029995, 4.796113, 19.104495], [3.003108, -1.063654, 21.195548], [1.735468, -1.749258, 19.22617], [4.235557, 1.063883, 21.218922], [3.011602, 0.337736, 19.125652], [5.449372, 3.149211, 21.253847], [4.218406, 2.447937, 19.197218], [5.47216, -1.017475, 21.234868], [5.319364, 4.562137, 19.134786], [6.706352, 1.037741, 21.206355], [5.357248, 0.371588, 19.192946], [8.023809, 3.182354, 21.22992], [6.765819, 2.381996, 19.093271], [0.55835, 0.35164, 1.027476], [7.979278, 4.634257, 23.216343], [1.793616, 2.488645, 1.025001], [1.791844, -1.788789, 23.22041], [3.03454, 4.624861, 1.040241], [3.03077, 0.343411, 23.224867], [4.271513, 6.770411, 1.035426], [4.259385, 2.483557, 23.228661], [4.271704, 2.48539, 1.019559], [4.247996, -1.790899, 23.221811], [5.509175, 4.634104, 1.02431], [5.497628, 0.355745, 23.219204], [6.744398, 6.765368, 1.030286], [6.742023, 2.479595, 23.227044], [0.508214, 0.269769, 5.023847], [5.508136, 1.750267, 3.033137], [1.79044, 2.49019, 5.045632], [0.584556, 1.759072, 3.062312], [3.166872, 4.597384, 4.995936], [1.816182, 3.921848, 3.065364], [2.987928, 0.445228, 4.999154], [3.043509, 6.051232, 3.038284], [4.301149, 2.480222, 5.002429], [3.047168, 1.799135, 3.026459], [5.558966, 4.675408, 5.027849], [4.30973, 3.9064, 3.024048], [6.771974, 6.734382, 5.063146], [5.502189, 6.061082, 3.050501], [1.466635, -1.687015, 15.105133], [6.313648, 0.253717, 17.112964], [4.978091, 3.854236, 15.101632], [3.584726, 3.616008, 17.157986], [7.252961, 2.88216, 15.061614], [5.806476, 2.725341, 17.041822], [3.366124, -0.11975, 15.081324], [1.986106, -0.379003, 17.07511], [6.935547, 5.36303, 15.073912], [4.311233, -1.154472, 17.015592], [3.054201, 2.317148, 15.110941], [7.787177, 4.141404, 16.968475], [5.337231, 1.357714, 15.12156], [3.94064, 1.197521, 17.100106], [2.657237, 4.74569, 11.09245], [6.199157, 0.27709, 13.063473], [4.949085, 3.831848, 11.110535], [3.543582, 3.627436, 13.060639], [7.244695, 2.916909, 11.10687], [5.835273, 2.715999, 13.070243], [3.371079, -0.138734, 11.102064], [1.964873, -0.353323, 13.051078], [6.897061, 5.359109, 11.122405], [5.49219, 5.156337, 13.074234], [3.018852, 2.302617, 11.107295], [1.613713, 2.092782, 13.075767], [5.305357, 1.392234, 11.105899], [3.904786, 1.184683, 13.066429], [2.526417, 4.792285, 7.140211], [7.38088, 6.685525, 9.100172], [4.901721, 3.797611, 7.074149], [3.52286, 3.641476, 9.062503], [1.139151, 0.847376, 7.12254], [5.841866, 2.712079, 9.066696], [4.631185, 6.183358, 7.114659], [1.943998, -0.343622, 9.089939], [6.868584, 5.354662, 7.122427], [5.47262, 5.129918, 9.090845], [3.010333, 2.305303, 7.066832], [1.601591, 2.122591, 9.091862], [5.271342, 1.433434, 7.099775], [3.868421, 1.178819, 9.058315], [0.559955, 1.777458, 20.118362]]}}, {"cell": "Σ7(0001) twist boundary with one N", "site": "interstitial, with like sites only 2.39 Å apart, 6 neighbours at 1.87–1.91 Å and the next at 3.03", "energy_from_the_grain_eV": 0.164, "dft_version": "0.2.0", "k_mesh": [5, 5, 2], "energy_eV": -431430.1275625411, "stress_GPa": [[-2.7761, -0.0058, 0.9233], [-0.0058, -2.6949, -0.2933], [0.9233, -0.2933, -4.8319]], "total_site_moment_bohr_magnetons": 158.75, "start_made_by": "relaxation in the learned potential PET-OMat", "start_angstrom": {"symbols": ["Co", "Co", "Co", "Co", "Co", "Co", "Co", "Co", "Co", "Co", "Co", "Co", "Co", "Co", "Co", "Co", "Co", "Co", "Co", "Co", "Co", "Co", "Co", "Co", "Co", "Co", "Co", "Co", "Co", "Co", "Co", "Co", "Co", "Co", "Co", "Co", "Co", "Co", "Co", "Co", "Co", "Co", "Co", "Co", "Co", "Co", "Co", "Co", "Co", "Co", "Co", "Co", "Co", "Co", "Co", "Co", "Co", "Co", "Co", "Co", "Co", "Co", "Co", "Co", "Co", "Co", "Co", "Co", "Co", "Co", "Co", "Co", "Co", "Co", "Co", "Co", "Co", "Co", "Co", "Co", "Co", "Co", "Co", "Co", "N"], "cell": [[6.178, 2.140122, 0.0], [1.2356, 6.420366, 0.0], [1.2356, -3.56687, 24.167073]], "positions": [[3.234406, 3.240586, 21.167771], [8.22013, 4.7109, 19.18255], [3.243632, -1.072281, 21.150788], [1.965776, -1.73441, 19.159283], [4.427865, 1.085702, 21.176832], [3.171106, 0.31543, 19.185964], [5.696016, 3.193247, 21.168226], [4.416306, 2.510025, 19.212302], [5.701321, -1.062825, 21.167996], [5.744786, 4.559082, 19.201782], [6.92779, 1.069962, 21.143864], [5.576726, 0.400175, 19.235454], [8.156335, 3.229538, 21.138827], [6.919253, 2.512615, 19.162227], [0.788156, 0.349332, 0.983394], [8.189019, 4.6346, 23.182], [2.021961, 2.493325, 0.974706], [2.005704, -1.781264, 23.194391], [3.265343, 4.625167, 0.975545], [3.238957, 0.35151, 23.190803], [4.508176, 6.774619, 0.97922], [4.478189, 2.499458, 23.203664], [4.502049, 2.494259, 0.96739], [4.477986, -1.783353, 23.187135], [5.73162, 4.631105, 0.966412], [5.715015, 0.360278, 23.179529], [6.975952, 6.77501, 0.968003], [6.953778, 2.498567, 23.189504], [0.798055, 0.24508, 4.948201], [5.727208, 1.757381, 3.018768], [1.98936, 2.53555, 4.950967], [0.802953, 1.754911, 3.009149], [3.349882, 4.591171, 5.016917], [2.053911, 3.940042, 3.015255], [3.389474, 0.387985, 4.891503], [3.296251, 6.042688, 2.979161], [4.539927, 2.511699, 5.001939], [3.276563, 1.803752, 2.993043], [5.735352, 4.621701, 5.026116], [4.530096, 3.909867, 3.007329], [7.011696, 6.757844, 5.021761], [5.772774, 6.030654, 2.993319], [1.234828, -1.66553, 15.122467], [6.08977, 0.228286, 17.062597], [4.746816, 3.84222, 15.158875], [3.351623, 3.578189, 17.116377], [7.017784, 2.900428, 15.126509], [5.63448, 2.712143, 17.139701], [3.142394, -0.106845, 15.128976], [1.76849, -0.34703, 17.08684], [6.666387, 5.365258, 15.125608], [3.987341, -1.180552, 17.103892], [2.770986, 2.311426, 15.146803], [7.485862, 4.177399, 17.095887], [5.091116, 1.382321, 15.154034], [3.720167, 1.226889, 17.133284], [2.394962, 4.763816, 11.153562], [5.949576, 0.280817, 13.117226], [4.690288, 3.857498, 11.161146], [3.302342, 3.635495, 13.106195], [6.98166, 2.939864, 11.150278], [5.592282, 2.72687, 13.106691], [3.108093, -0.126176, 11.146634], [1.713375, -0.33151, 13.092919], [6.633152, 5.38426, 11.162219], [5.237388, 5.168645, 13.11521], [2.758935, 2.322517, 11.155207], [1.360476, 2.111664, 13.108754], [5.049275, 1.404079, 11.163462], [3.656868, 1.197138, 13.103703], [2.305828, 4.770687, 7.110397], [7.133096, 6.716129, 9.12219], [4.651686, 3.865733, 7.107416], [3.265707, 3.683743, 9.115429], [0.707982, 0.880642, 7.240022], [5.529972, 2.72461, 9.136781], [4.29526, 6.207264, 7.170726], [1.65798, -0.323231, 9.146616], [6.609726, 5.426507, 7.128695], [5.222049, 5.161772, 9.108015], [2.804873, 2.357873, 7.185297], [1.336612, 2.153324, 9.138147], [5.040688, 1.409131, 7.103745], [3.615231, 1.187948, 9.12083], [2.118099, 1.013396, 6.063531]]}, "relaxed_by_dft_angstrom": {"symbols": ["Co", "Co", "Co", "Co", "Co", "Co", "Co", "Co", "Co", "Co", "Co", "Co", "Co", "Co", "Co", "Co", "Co", "Co", "Co", "Co", "Co", "Co", "Co", "Co", "Co", "Co", "Co", "Co", "Co", "Co", "Co", "Co", "Co", "Co", "Co", "Co", "Co", "Co", "Co", "Co", "Co", "Co", "Co", "Co", "Co", "Co", "Co", "Co", "Co", "Co", "Co", "Co", "Co", "Co", "Co", "Co", "Co", "Co", "Co", "Co", "Co", "Co", "Co", "Co", "Co", "Co", "Co", "Co", "Co", "Co", "Co", "Co", "Co", "Co", "Co", "Co", "Co", "Co", "Co", "Co", "Co", "Co", "Co", "Co", "N"], "cell": [[6.178, 2.140122, 0.0], [1.2356, 6.420366, 0.0], [1.2356, -3.56687, 24.167073]], "positions": [[3.221666, 3.242886, 21.167669], [8.223057, 4.706208, 19.172857], [3.237355, -1.074561, 21.159807], [1.955559, -1.737678, 19.139984], [4.426582, 1.08866, 21.194146], [3.165795, 0.310608, 19.199201], [5.688246, 3.192131, 21.178858], [4.418282, 2.517835, 19.210249], [5.694762, -1.063151, 21.16893], [5.745967, 4.558414, 19.206444], [6.925204, 1.070962, 21.146929], [5.565744, 0.397149, 19.235364], [8.149989, 3.229701, 21.140832], [6.922036, 2.50694, 19.159737], [0.787268, 0.349119, 0.990053], [8.191795, 4.631451, 23.178625], [2.011294, 2.489934, 0.98276], [2.007917, -1.785983, 23.186282], [3.257453, 4.622364, 0.981319], [3.240548, 0.347993, 23.18315], [4.50119, 6.773986, 0.987489], [4.480598, 2.499116, 23.198347], [4.498531, 2.493768, 0.973622], [4.480374, -1.784886, 23.183829], [5.726178, 4.629966, 0.974752], [5.715142, 0.358757, 23.168953], [6.966332, 6.775132, 0.97252], [6.957115, 2.491861, 23.184018], [0.789094, 0.227075, 4.952694], [5.727234, 1.762692, 2.993757], [1.974494, 2.55044, 4.951567], [0.800763, 1.753582, 3.008053], [3.348118, 4.589756, 5.012497], [2.060709, 3.928062, 3.001884], [3.412729, 0.397818, 4.869347], [3.288813, 6.041382, 2.987627], [4.53876, 2.52384, 5.01005], [3.275705, 1.799392, 2.970204], [5.726395, 4.629356, 5.049193], [4.53078, 3.911372, 3.009112], [7.012404, 6.749351, 5.003201], [5.777249, 6.02213, 2.978262], [1.236816, -1.658334, 15.10575], [6.098307, 0.228868, 17.063967], [4.752555, 3.842873, 15.156407], [3.358482, 3.57647, 17.098865], [7.022214, 2.90153, 15.118984], [5.632634, 2.713706, 17.148064], [3.153944, -0.106466, 15.125796], [1.768376, -0.334794, 17.089167], [6.671993, 5.367785, 15.124176], [3.986442, -1.1775, 17.112406], [2.774946, 2.310787, 15.137889], [7.484332, 4.183803, 17.089141], [5.093454, 1.385565, 15.149889], [3.726723, 1.224735, 17.149464], [2.400974, 4.760424, 11.148148], [5.949625, 0.282842, 13.127835], [4.698767, 3.85514, 11.157002], [3.300674, 3.636564, 13.113229], [6.987328, 2.938507, 11.140905], [5.587609, 2.725958, 13.112317], [3.107789, -0.12457, 11.141237], [1.711322, -0.327611, 13.0987], [6.635351, 5.384344, 11.154976], [5.235037, 5.170875, 13.119289], [2.767452, 2.318128, 11.146178], [1.358968, 2.114143, 13.110246], [5.054122, 1.402477, 11.155741], [3.654092, 1.197044, 13.111724], [2.308729, 4.767664, 7.109664], [7.136226, 6.720605, 9.119911], [4.648126, 3.860367, 7.124901], [3.256507, 3.677483, 9.128221], [0.689328, 0.90017, 7.262956], [5.522776, 2.720631, 9.153615], [4.299695, 6.193038, 7.166008], [1.665641, -0.326075, 9.13803], [6.615866, 5.438347, 7.122262], [5.225006, 5.168549, 9.132595], [2.829132, 2.36381, 7.189241], [1.335849, 2.15068, 9.161995], [5.053954, 1.413499, 7.081562], [3.619216, 1.186303, 9.124362], [2.116754, 1.0125, 6.064898]]}}], "run_times": ["r²SCAN lattice constants in the DFT code (2 atoms): 114 s on 16 vCPUs (AMD EPYC).", "r²SCAN equation of state in the DFT code (2 atoms): 35 s on 16 vCPUs (AMD EPYC).", "vibrations with the learned potential PET-OMat (96 atoms): 72 s on 16 vCPUs (AMD EPYC).", "search for sites, and vibrations, with the learned potential PET-OMat, 4 runs (80 to 96 atoms): 107 to 307 s each on 16 vCPUs (AMD EPYC).", "r²SCAN relaxation, 13 runs (80 to 97 atoms): 153 to 3,661 s each on 60 vCPUs (AMD EPYC, Intel Xeon).", "search for the boundary's structure with the learned potential PET-OMat, 3 runs (80 to 96 atoms): 78 to 117 s each on 16 vCPUs (Intel Xeon).", "r²SCAN relaxation (84 atoms): 2,105 s on 16 vCPUs (Intel Xeon)."]}